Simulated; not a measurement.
{"series": "Quadrupole couplings: added H atoms in amorphous In–Ga–Zn oxide (In:Ga:Zn = 2:3:1)", "what_changes": "the site", "about": "These values are gathered from the members' own records, and the series may have further members that aren't given here. A pair of members is compared in the methods that have both. The methods disagree on it if two put it in opposite orders, each by more than any stated margin, and it's otherwise too close to tell if one is within that margin. Signs are counted likewise. A percentage is null where the mean size is within the margin. Agreement between methods doesn't show that they're right.", "quantities": [{"quantity": "the size of ⁷¹Ga's C_Q at a metal with a share of the trapped electrons at charge −1 (with two electrons trapped on metals), in MHz", "methods_and_checks": ["Plane-wave PAW DFT in VASP 6.6.1, with the potentials In_d, Ga_d_GW, Zn, O and H, at 450 eV, in a periodic amorphous cell of about 72 metal atoms, made self-consistent at the one k-point (¼, ¼, ¼). Each run begins with a rough one in PBEsol, which in a charged cell gives a BRMIX warning, as it starts from neutral atoms. Every run is a single point at a structure that r²SCAN relaxed in our DFT code, in a cell that a learned potential had quenched. A defect's structure is a minimum from a search about one site. It needn't be the lowest there, nor its charge the stable one. The cell has one defect for about 100 O, and a uniform background cancels any charge. Its O are matched to the perfect film's by the least movement, which also names any vacant site, and a distance from the defect is from the nearest of that site and its H. r²SCAN and LAK are meta-GGAs, and HSE06 is a screened hybrid. A quadrupole coupling, as NMR sees it, is C_Q = eQV_zz/h, where V_zz is the largest principal value in size of the electric field gradient at the nucleus, with the atoms at rest and no spin. η is that tensor's asymmetry, from 0 to 1, and near 1 the sign of C_Q means little. Q is 2.85783 for ²H, −25.58 for ¹⁷O, 772 for ¹¹⁵In, 107 for ⁷¹Ga and 122 for ⁶⁷Zn, in mb (Pyykkö, Mol. The cores are frozen, so their polarisation is left out. The atoms described are any H, any hydroxyl's O, the nearest metal to any H on metal and, where electrons are trapped, the nearby metal or pair of metals whose spheres gain most s electrons in r²SCAN. Beside an H, those must also match the metals that hold the electrons in our DFT code. If that leaves no O or no metal, the most changed one is added, which is that within 4 Å whose 1s level the defect moves most, up or down. In, Ga and Zn count as bonded to O within 2.65, 2.35 and 2.5 Å, and to H within 2.45, 2.2 and 2.25, and H to O within 1.3. Against PySCF's r²SCAN with all electrons in 11 small molecules, the gradients at In, Ga and Zn were on average 10 to 12% too small with the usual potentials, and 2 to 4% with semicore ones, which free the next s and p shells. With either they were about 4% too small at O, and 3% too large at H. In four cells of amorphous InGaZnO₄, semicore potentials raised In's by 10%, Ga's by 9% and Zn's by 4%. No value here is corrected for that. In five defects' cells with the usual potentials, a cutoff of 600 eV or four k-points moved an element's in r²SCAN by under 1% on average. No larger cell was tried, and no second code has repeated a film. Against seven measured couplings of Zn, Ga and O in crystalline oxides and hydroxides, r²SCAN's median miss was 20%, which misses our bar of 15%, LAK's 20% and HSE06's 18%. r²SCAN's were 20 to 26% too small at three Ga, 43% at the one Zn, and up to 17% too large at three O. With semicore potentials, which we tried afterwards, its median miss was 18%. We found none at In or H, or in a film."], "members": [{"member": "cell 1, site 162, Ga 43 (3 O)", "note": "Its form is shallow in r²SCAN, and may ionise in a larger cell. Its form lies over another that a wider search found at its site. Its form is of a sort that in HSE06 is almost never as stable as charge +1, except in Ga-rich films with no In.", "r²SCAN": 27.6, "HSE06": 28.4}, {"member": "cell 1, site 167, Ga 50 (3 O)", "note": "Its form is of a sort that in HSE06 is almost never as stable as charge +1, except in Ga-rich films with no In.", "r²SCAN": 38.4, "LAK": 39.2, "HSE06": 39.2}, {"member": "cell 1, site 167, Ga 56 (3 O)", "note": "Its form is of a sort that in HSE06 is almost never as stable as charge +1, except in Ga-rich films with no In.", "r²SCAN": 26.0, "LAK": 27.6, "HSE06": 27.6}, {"member": "cell 1, site 82, Ga 30 (3 O)", "note": "Its form leaves a lasting rearrangement of the film. Its form is of a sort that in HSE06 is almost never as stable as charge +1, except in Ga-rich films with no In.", "r²SCAN": 15.7, "HSE06": 16.7}, {"member": "cell 1, site 86, Ga 40 (3 O)", "note": "Its form is shallow in r²SCAN, and may ionise in a larger cell. Its form is of a sort that in HSE06 is almost never as stable as charge +1, except in Ga-rich films with no In.", "r²SCAN": 17.3, "HSE06": 18.2}, {"note": "Its form is shallow in r²SCAN, and may ionise in a larger cell. Its form is of a sort that in HSE06 is almost never as stable as charge +1, except in Ga-rich films with no In."}, {"note": "Its form leaves a lasting rearrangement of the film. Its form is of a sort that in HSE06 is almost never as stable as charge +1, except in Ga-rich films with no In."}, {"note": "Its form leaves a lasting rearrangement of the film. Its form is of a sort that in HSE06 is almost never as stable as charge +1, except in Ga-rich films with no In."}, {"note": "Its form leaves a lasting rearrangement of the film. Its form is of a sort that in HSE06 is almost never as stable as charge +1, except in Ga-rich films with no In."}, {"member": "cell 5, site 104, Ga 47 (3 O)", "note": "Its form is of a sort that in HSE06 is almost never as stable as charge +1, except in Ga-rich films with no In.", "r²SCAN": 16.7, "LAK": 15.8, "HSE06": 17.4}, {"member": "cell 5, site 122, Ga 25 (3 O)", "note": "Its form leaves a lasting rearrangement of the film. Its form lies over another that a wider search found at its site. Its form is of a sort that in HSE06 is almost never as stable as charge +1, except in Ga-rich films with no In.", "r²SCAN": 22.9, "LAK": 24.5, "HSE06": 24.0}, {"member": "cell 5, site 122, Ga 56 (3 O)", "note": "Its form leaves a lasting rearrangement of the film. Its form lies over another that a wider search found at its site. Its form is of a sort that in HSE06 is almost never as stable as charge +1, except in Ga-rich films with no In.", "r²SCAN": 24.0, "LAK": 25.5, "HSE06": 25.1}, {"member": "cell 5, site 133, from a search of the whole cell, Ga 51 (3 O)", "note": "Its form leaves a lasting rearrangement of the film. Its form is of a sort that in HSE06 is almost never as stable as charge +1, except in Ga-rich films with no In.", "r²SCAN": 31.3, "LAK": 32.8, "HSE06": 32.8}, {"note": "Its form leaves a lasting rearrangement of the film. Its form is of a sort that in HSE06 is almost never as stable as charge +1, except in Ga-rich films with no In.", "r²SCAN": 18.4, "LAK": 19.5}, {"member": "cell 6, site 147, Ga 56 (3 O)", "note": "Its form leaves a lasting rearrangement of the film. Its form is of a sort that in HSE06 is almost never as stable as charge +1, except in Ga-rich films with no In.", "r²SCAN": 28.3, "LAK": 29.6, "HSE06": 29.2}, {"member": "cell 6, site 72, Ga 56 (3 O)", "note": "Its form leaves a lasting rearrangement of the film. Its form is of a sort that in HSE06 is almost never as stable as charge +1, except in Ga-rich films with no In.", "r²SCAN": 31.8, "LAK": 33.0, "HSE06": 32.9}, {"member": "cell 7, site 124, Ga 30 (4 O)", "note": "Its form lies over another that a wider search found at its site. Its form is of a sort that in HSE06 is almost never as stable as charge +1, except in Ga-rich films with no In. Its form relaxes to another structure in HSE06.", "HSE06": 14.3}, {"member": "cell 7, site 124, Ga 53 (3 O)", "note": "Its form lies over another that a wider search found at its site. Its form is of a sort that in HSE06 is almost never as stable as charge +1, except in Ga-rich films with no In. Its form relaxes to another structure in HSE06.", "r²SCAN": 23.2, "LAK": 25.1, "HSE06": 24.9}, {"member": "cell 7, site 93, Ga 26 (3 O)", "note": "Its form is shallow in r²SCAN, and may ionise in a larger cell. Its form is of a sort that in HSE06 is almost never as stable as charge +1, except in Ga-rich films with no In.", "r²SCAN": 26.2, "LAK": 27.4, "HSE06": 27.6}, {"member": "cell 7, site 98, Ga 46 (3 O)", "note": "Its form leaves a lasting rearrangement of the film. Its form is of a sort that in HSE06 is almost never as stable as charge +1, except in Ga-rich films with no In.", "r²SCAN": 10.1, "LAK": 11.4, "HSE06": 10.5}]}, {"quantity": "the size of ²H's C_Q at a hydroxyl's H at charge +1, in MHz", "methods_and_checks": ["Plane-wave PAW DFT in VASP 6.6.1, with the potentials In_d, Ga_d_GW, Zn, O and H, at 450 eV, in a periodic amorphous cell of about 72 metal atoms, made self-consistent at the one k-point (¼, ¼, ¼). Each run begins with a rough one in PBEsol, which in a charged cell gives a BRMIX warning, as it starts from neutral atoms. Every run is a single point at a structure that r²SCAN relaxed in our DFT code, in a cell that a learned potential had quenched. A defect's structure is a minimum from a search about one site. It needn't be the lowest there, nor its charge the stable one. The cell has one defect for about 100 O, and a uniform background cancels any charge. Its O are matched to the perfect film's by the least movement, which also names any vacant site, and a distance from the defect is from the nearest of that site and its H. r²SCAN and LAK are meta-GGAs, and HSE06 is a screened hybrid. A quadrupole coupling, as NMR sees it, is C_Q = eQV_zz/h, where V_zz is the largest principal value in size of the electric field gradient at the nucleus, with the atoms at rest and no spin. η is that tensor's asymmetry, from 0 to 1, and near 1 the sign of C_Q means little. Q is 2.85783 for ²H, −25.58 for ¹⁷O, 772 for ¹¹⁵In, 107 for ⁷¹Ga and 122 for ⁶⁷Zn, in mb (Pyykkö, Mol. The cores are frozen, so their polarisation is left out. The atoms described are any H, any hydroxyl's O, the nearest metal to any H on metal and, where electrons are trapped, the nearby metal or pair of metals whose spheres gain most s electrons in r²SCAN. Beside an H, those must also match the metals that hold the electrons in our DFT code. If that leaves no O or no metal, the most changed one is added, which is that within 4 Å whose 1s level the defect moves most, up or down. In, Ga and Zn count as bonded to O within 2.65, 2.35 and 2.5 Å, and to H within 2.45, 2.2 and 2.25, and H to O within 1.3. Against PySCF's r²SCAN with all electrons in 11 small molecules, the gradients at In, Ga and Zn were on average 10 to 12% too small with the usual potentials, and 2 to 4% with semicore ones, which free the next s and p shells. With either they were about 4% too small at O, and 3% too large at H. In four cells of amorphous InGaZnO₄, semicore potentials raised In's by 10%, Ga's by 9% and Zn's by 4%. No value here is corrected for that. In five defects' cells with the usual potentials, a cutoff of 600 eV or four k-points moved an element's in r²SCAN by under 1% on average. No larger cell was tried, and no second code has repeated a film. Against seven measured couplings of Zn, Ga and O in crystalline oxides and hydroxides, r²SCAN's median miss was 20%, which misses our bar of 15%, LAK's 20% and HSE06's 18%. r²SCAN's were 20 to 26% too small at three Ga, 43% at the one Zn, and up to 17% too large at three O. With semicore potentials, which we tried afterwards, its median miss was 18%. We found none at In or H, or in a film."], "members": [{"r²SCAN": 0.244, "LAK": 0.243, "HSE06": 0.245}, {"r²SCAN": 0.237, "LAK": 0.236, "HSE06": 0.238}, {"r²SCAN": 0.273, "LAK": 0.273, "HSE06": 0.274}, {"r²SCAN": 0.277, "LAK": 0.276}, {"r²SCAN": 0.237, "LAK": 0.236, "HSE06": 0.238}, {"note": "Its form leaves a lasting rearrangement of the film.", "r²SCAN": 0.192, "LAK": 0.19, "HSE06": 0.193}, {"note": "Its form lies over another that a wider search found at its site.", "HSE06": 0.28}, {"r²SCAN": 0.252, "LAK": 0.251, "HSE06": 0.253}, {"r²SCAN": 0.267, "LAK": 0.266, "HSE06": 0.269}, {"note": "Its form lies over another that a wider search found at its site.", "r²SCAN": 0.272, "LAK": 0.272, "HSE06": 0.274}, {"r²SCAN": 0.253, "LAK": 0.252, "HSE06": 0.254}, {"r²SCAN": 0.276, "LAK": 0.276, "HSE06": 0.277}, {"r²SCAN": 0.253, "LAK": 0.252, "HSE06": 0.255}, {"note": "Its form leaves a lasting rearrangement of the film.", "r²SCAN": 0.167, "LAK": 0.163, "HSE06": 0.167}, {"note": "Its form leaves a lasting rearrangement of the film."}, {"note": "Its form leaves a lasting rearrangement of the film.", "r²SCAN": 0.223, "LAK": 0.222, "HSE06": 0.224}, {"r²SCAN": 0.224, "LAK": 0.223, "HSE06": 0.225}, {"r²SCAN": 0.224, "LAK": 0.223, "HSE06": 0.225}, {"r²SCAN": 0.237, "LAK": 0.236, "HSE06": 0.238}, {"note": "Its form leaves a lasting rearrangement of the film.", "r²SCAN": 0.275, "LAK": 0.275, "HSE06": 0.276}, {"r²SCAN": 0.267, "LAK": 0.266, "HSE06": 0.269}, {"note": "Its form leaves a lasting rearrangement of the film.", "r²SCAN": 0.273, "LAK": 0.273, "HSE06": 0.275}, {"note": "Its form leaves a lasting rearrangement of the film.", "r²SCAN": 0.217, "LAK": 0.215, "HSE06": 0.217}, {"note": "Its form lies over another that a wider search found at its site.", "r²SCAN": 0.285, "LAK": 0.285, "HSE06": 0.286}, {"note": "Its form leaves a lasting rearrangement of the film.", "r²SCAN": 0.283, "LAK": 0.284, "HSE06": 0.285}, {"r²SCAN": 0.259, "LAK": 0.259, "HSE06": 0.26}, {"note": "Its form leaves a lasting rearrangement of the film. Its form relaxes to another structure in HSE06."}, {"note": "Its form lies over another that a wider search found at its site.", "r²SCAN": 0.249, "LAK": 0.249, "HSE06": 0.251}, {"r²SCAN": 0.156, "LAK": 0.153, "HSE06": 0.155}, {"r²SCAN": 0.199, "LAK": 0.196, "HSE06": 0.2}, {"r²SCAN": 0.259, "LAK": 0.258, "HSE06": 0.26}, {"r²SCAN": 0.235, "LAK": 0.234, "HSE06": 0.236}, {"r²SCAN": 0.143, "LAK": 0.139, "HSE06": 0.143}]}, {"quantity": "the size of ²H's C_Q at an H on metal at charge −1, in MHz", "methods_and_checks": ["Plane-wave PAW DFT in VASP 6.6.1, with the potentials In_d, Ga_d_GW, Zn, O and H, at 450 eV, in a periodic amorphous cell of about 72 metal atoms, made self-consistent at the one k-point (¼, ¼, ¼). Each run begins with a rough one in PBEsol, which in a charged cell gives a BRMIX warning, as it starts from neutral atoms. Every run is a single point at a structure that r²SCAN relaxed in our DFT code, in a cell that a learned potential had quenched. A defect's structure is a minimum from a search about one site. It needn't be the lowest there, nor its charge the stable one. The cell has one defect for about 100 O, and a uniform background cancels any charge. Its O are matched to the perfect film's by the least movement, which also names any vacant site, and a distance from the defect is from the nearest of that site and its H. r²SCAN and LAK are meta-GGAs, and HSE06 is a screened hybrid. A quadrupole coupling, as NMR sees it, is C_Q = eQV_zz/h, where V_zz is the largest principal value in size of the electric field gradient at the nucleus, with the atoms at rest and no spin. η is that tensor's asymmetry, from 0 to 1, and near 1 the sign of C_Q means little. Q is 2.85783 for ²H, −25.58 for ¹⁷O, 772 for ¹¹⁵In, 107 for ⁷¹Ga and 122 for ⁶⁷Zn, in mb (Pyykkö, Mol. The cores are frozen, so their polarisation is left out. The atoms described are any H, any hydroxyl's O, the nearest metal to any H on metal and, where electrons are trapped, the nearby metal or pair of metals whose spheres gain most s electrons in r²SCAN. Beside an H, those must also match the metals that hold the electrons in our DFT code. If that leaves no O or no metal, the most changed one is added, which is that within 4 Å whose 1s level the defect moves most, up or down. In, Ga and Zn count as bonded to O within 2.65, 2.35 and 2.5 Å, and to H within 2.45, 2.2 and 2.25, and H to O within 1.3. Against PySCF's r²SCAN with all electrons in 11 small molecules, the gradients at In, Ga and Zn were on average 10 to 12% too small with the usual potentials, and 2 to 4% with semicore ones, which free the next s and p shells. With either they were about 4% too small at O, and 3% too large at H. In four cells of amorphous InGaZnO₄, semicore potentials raised In's by 10%, Ga's by 9% and Zn's by 4%. No value here is corrected for that. In five defects' cells with the usual potentials, a cutoff of 600 eV or four k-points moved an element's in r²SCAN by under 1% on average. No larger cell was tried, and no second code has repeated a film. Against seven measured couplings of Zn, Ga and O in crystalline oxides and hydroxides, r²SCAN's median miss was 20%, which misses our bar of 15%, LAK's 20% and HSE06's 18%. r²SCAN's were 20 to 26% too small at three Ga, 43% at the one Zn, and up to 17% too large at three O. With semicore potentials, which we tried afterwards, its median miss was 18%. We found none at In or H, or in a film."], "members": [{"note": "Its form is of a sort that usually isn't the lowest at this charge.", "r²SCAN": 0.075, "LAK": 0.077, "HSE06": 0.078}, {"note": "Its form leaves a lasting rearrangement of the film. Its form is of a sort that usually isn't the lowest at this charge.", "r²SCAN": 0.096, "LAK": 0.1, "HSE06": 0.097}, {"note": "Its form leaves a lasting rearrangement of the film. Its form is of a sort that usually isn't the lowest at this charge.", "r²SCAN": 0.081, "LAK": 0.084, "HSE06": 0.083}, {"note": "Its form is of a sort that usually isn't the lowest at this charge.", "r²SCAN": 0.062, "HSE06": 0.063}, {"note": "Its form is of a sort that usually isn't the lowest at this charge.", "r²SCAN": 0.051, "LAK": 0.053, "HSE06": 0.053}, {"note": "Its form is of a sort that usually isn't the lowest at this charge.", "r²SCAN": 0.031, "LAK": 0.032, "HSE06": 0.033}, {"note": "Its form is of a sort that usually isn't the lowest at this charge."}, {"note": "Its form leaves a lasting rearrangement of the film. Its form is of a sort that usually isn't the lowest at this charge.", "r²SCAN": 0.089, "LAK": 0.091, "HSE06": 0.092}, {"note": "Its form is of a sort that usually isn't the lowest at this charge."}, {"note": "Its form is of a sort that usually isn't the lowest at this charge.", "r²SCAN": 0.038, "LAK": 0.039, "HSE06": 0.04}, {"note": "Its form leaves a lasting rearrangement of the film. Its form is of a sort that usually isn't the lowest at this charge.", "r²SCAN": 0.054, "LAK": 0.055, "HSE06": 0.055}, {"note": "Its form is of a sort that usually isn't the lowest at this charge.", "r²SCAN": 0.079, "LAK": 0.082, "HSE06": 0.08}, {"note": "Its form leaves a lasting rearrangement of the film. Its form is of a sort that usually isn't the lowest at this charge.", "r²SCAN": 0.083, "LAK": 0.087, "HSE06": 0.084}, {"note": "Its form leaves a lasting rearrangement of the film. Its form is of a sort that usually isn't the lowest at this charge.", "r²SCAN": 0.04, "LAK": 0.042, "HSE06": 0.042}, {"note": "Its form is of a sort that usually isn't the lowest at this charge.", "r²SCAN": 0.046, "LAK": 0.049, "HSE06": 0.048}, {"note": "Its form is of a sort that usually isn't the lowest at this charge.", "r²SCAN": 0.028, "LAK": 0.029, "HSE06": 0.029}, {"note": "Its form leaves a lasting rearrangement of the film. Its form is of a sort that usually isn't the lowest at this charge.", "r²SCAN": 0.062}, {"note": "Its form is of a sort that usually isn't the lowest at this charge.", "r²SCAN": 0.076, "LAK": 0.079, "HSE06": 0.077}, {"note": "Its form leaves a lasting rearrangement of the film. Its form is of a sort that usually isn't the lowest at this charge.", "r²SCAN": 0.07, "LAK": 0.073, "HSE06": 0.072}, {"note": "Its form leaves a lasting rearrangement of the film. Its form is of a sort that usually isn't the lowest at this charge.", "r²SCAN": 0.036, "LAK": 0.037, "HSE06": 0.038}, {"note": "Its form is of a sort that usually isn't the lowest at this charge.", "r²SCAN": 0.036, "LAK": 0.037, "HSE06": 0.038}, {"note": "Its form leaves a lasting rearrangement of the film. Its form is of a sort that usually isn't the lowest at this charge.", "r²SCAN": 0.058, "LAK": 0.061, "HSE06": 0.059}, {"note": "Its form leaves a lasting rearrangement of the film. Its form is of a sort that usually isn't the lowest at this charge.", "r²SCAN": 0.082, "LAK": 0.085, "HSE06": 0.084}, {"note": "Its form is of a sort that usually isn't the lowest at this charge.", "r²SCAN": 0.06, "LAK": 0.063, "HSE06": 0.061}, {"note": "Its form leaves a lasting rearrangement of the film. Its form is of a sort that usually isn't the lowest at this charge.", "HSE06": 0.066}, {"note": "Its form leaves a lasting rearrangement of the film. Its form is of a sort that usually isn't the lowest at this charge. Its form relaxes to another structure in HSE06.", "r²SCAN": 0.056, "LAK": 0.058, "HSE06": 0.057}, {"note": "Its form is of a sort that usually isn't the lowest at this charge.", "r²SCAN": 0.088, "LAK": 0.091, "HSE06": 0.091}, {"note": "Its form leaves a lasting rearrangement of the film. Its form is of a sort that usually isn't the lowest at this charge.", "r²SCAN": 0.08, "LAK": 0.083, "HSE06": 0.083}, {"note": "Its form lies over another that a wider search found at its site. Its form is of a sort that usually isn't the lowest at this charge.", "r²SCAN": 0.056, "LAK": 0.058, "HSE06": 0.058}, {"note": "Its form is of a sort that usually isn't the lowest at this charge. Its form relaxes to another structure in HSE06.", "r²SCAN": 0.039, "LAK": 0.041, "HSE06": 0.041}, {"note": "Its form is of a sort that usually isn't the lowest at this charge.", "r²SCAN": 0.069, "LAK": 0.072, "HSE06": 0.072}, {"note": "Its form leaves a lasting rearrangement of the film. Its form is of a sort that usually isn't the lowest at this charge.", "r²SCAN": 0.063, "LAK": 0.066}]}, {"quantity": "the size of ²H's C_Q at a hydroxyl's H at charge −1 (with two electrons trapped on metals), in MHz", "methods_and_checks": ["Plane-wave PAW DFT in VASP 6.6.1, with the potentials In_d, Ga_d_GW, Zn, O and H, at 450 eV, in a periodic amorphous cell of about 72 metal atoms, made self-consistent at the one k-point (¼, ¼, ¼). Each run begins with a rough one in PBEsol, which in a charged cell gives a BRMIX warning, as it starts from neutral atoms. Every run is a single point at a structure that r²SCAN relaxed in our DFT code, in a cell that a learned potential had quenched. A defect's structure is a minimum from a search about one site. It needn't be the lowest there, nor its charge the stable one. The cell has one defect for about 100 O, and a uniform background cancels any charge. Its O are matched to the perfect film's by the least movement, which also names any vacant site, and a distance from the defect is from the nearest of that site and its H. r²SCAN and LAK are meta-GGAs, and HSE06 is a screened hybrid. A quadrupole coupling, as NMR sees it, is C_Q = eQV_zz/h, where V_zz is the largest principal value in size of the electric field gradient at the nucleus, with the atoms at rest and no spin. η is that tensor's asymmetry, from 0 to 1, and near 1 the sign of C_Q means little. Q is 2.85783 for ²H, −25.58 for ¹⁷O, 772 for ¹¹⁵In, 107 for ⁷¹Ga and 122 for ⁶⁷Zn, in mb (Pyykkö, Mol. The cores are frozen, so their polarisation is left out. The atoms described are any H, any hydroxyl's O, the nearest metal to any H on metal and, where electrons are trapped, the nearby metal or pair of metals whose spheres gain most s electrons in r²SCAN. Beside an H, those must also match the metals that hold the electrons in our DFT code. If that leaves no O or no metal, the most changed one is added, which is that within 4 Å whose 1s level the defect moves most, up or down. In, Ga and Zn count as bonded to O within 2.65, 2.35 and 2.5 Å, and to H within 2.45, 2.2 and 2.25, and H to O within 1.3. Against PySCF's r²SCAN with all electrons in 11 small molecules, the gradients at In, Ga and Zn were on average 10 to 12% too small with the usual potentials, and 2 to 4% with semicore ones, which free the next s and p shells. With either they were about 4% too small at O, and 3% too large at H. In four cells of amorphous InGaZnO₄, semicore potentials raised In's by 10%, Ga's by 9% and Zn's by 4%. No value here is corrected for that. In five defects' cells with the usual potentials, a cutoff of 600 eV or four k-points moved an element's in r²SCAN by under 1% on average. No larger cell was tried, and no second code has repeated a film. Against seven measured couplings of Zn, Ga and O in crystalline oxides and hydroxides, r²SCAN's median miss was 20%, which misses our bar of 15%, LAK's 20% and HSE06's 18%. r²SCAN's were 20 to 26% too small at three Ga, 43% at the one Zn, and up to 17% too large at three O. With semicore potentials, which we tried afterwards, its median miss was 18%. We found none at In or H, or in a film."], "members": [{"note": "Its form is shallow in r²SCAN, and may ionise in a larger cell. Its form lies over another that a wider search found at its site. Its form is of a sort that in HSE06 is almost never as stable as charge +1, except in Ga-rich films with no In."}, {"note": "Its form is of a sort that in HSE06 is almost never as stable as charge +1, except in Ga-rich films with no In.", "r²SCAN": 0.194, "LAK": 0.192, "HSE06": 0.194}, {"note": "Its form leaves a lasting rearrangement of the film. Its form is of a sort that in HSE06 is almost never as stable as charge +1, except in Ga-rich films with no In.", "r²SCAN": 0.221, "LAK": 0.22, "HSE06": 0.223}, {"note": "Its form is shallow in r²SCAN, and may ionise in a larger cell. Its form is of a sort that in HSE06 is almost never as stable as charge +1, except in Ga-rich films with no In.", "r²SCAN": 0.192, "LAK": 0.19, "HSE06": 0.193}, {"note": "Its form is shallow in r²SCAN, and may ionise in a larger cell. Its form is of a sort that in HSE06 is almost never as stable as charge +1, except in Ga-rich films with no In."}, {"note": "Its form lies over another that a wider search found at its site. Its form is of a sort that in HSE06 is almost never as stable as charge +1, except in Ga-rich films with no In.", "r²SCAN": 0.224, "LAK": 0.223, "HSE06": 0.226}, {"note": "Its form is of a sort that in HSE06 is almost never as stable as charge +1, except in Ga-rich films with no In. Its form relaxes to another structure in HSE06.", "r²SCAN": 0.115, "LAK": 0.11, "HSE06": 0.114}, {"note": "Its form leaves a lasting rearrangement of the film. Its form is of a sort that in HSE06 is almost never as stable as charge +1, except in Ga-rich films with no In."}, {"note": "Its form is shallow in r²SCAN, and may ionise in a larger cell. Its form is of a sort that in HSE06 is almost never as stable as charge +1, except in Ga-rich films with no In."}, {"note": "Its form is shallow in r²SCAN, and may ionise in a larger cell. Its form leaves a lasting rearrangement of the film. Its form is of a sort that in HSE06 is almost never as stable as charge +1, except in Ga-rich films with no In.", "r²SCAN": 0.246, "LAK": 0.245, "HSE06": 0.247}, {"note": "Its form is shallow in r²SCAN, and may ionise in a larger cell. Its form is of a sort that in HSE06 is almost never as stable as charge +1, except in Ga-rich films with no In.", "r²SCAN": 0.274, "LAK": 0.274, "HSE06": 0.275}, {"note": "Its form is shallow in r²SCAN, and may ionise in a larger cell. Its form is of a sort that in HSE06 is almost never as stable as charge +1, except in Ga-rich films with no In.", "r²SCAN": 0.264, "LAK": 0.263, "HSE06": 0.266}, {"note": "Its form is shallow in r²SCAN, and may ionise in a larger cell. Its form lies over another that a wider search found at its site. Its form is of a sort that in HSE06 is almost never as stable as charge +1, except in Ga-rich films with no In.", "r²SCAN": 0.243, "HSE06": 0.245}, {"note": "Its form is shallow in r²SCAN, and may ionise in a larger cell. Its form is of a sort that in HSE06 is almost never as stable as charge +1, except in Ga-rich films with no In.", "r²SCAN": 0.286, "LAK": 0.286, "HSE06": 0.288}, {"note": "Its form leaves a lasting rearrangement of the film. Its form is of a sort that in HSE06 is almost never as stable as charge +1, except in Ga-rich films with no In."}, {"note": "Its form leaves a lasting rearrangement of the film. Its form is of a sort that in HSE06 is almost never as stable as charge +1, except in Ga-rich films with no In.", "r²SCAN": 0.235, "LAK": 0.234, "HSE06": 0.236}, {"note": "Its form leaves a lasting rearrangement of the film. Its form is of a sort that in HSE06 is almost never as stable as charge +1, except in Ga-rich films with no In.", "r²SCAN": 0.245, "LAK": 0.244, "HSE06": 0.246}, {"note": "Its form is of a sort that in HSE06 is almost never as stable as charge +1, except in Ga-rich films with no In.", "HSE06": 0.285}, {"note": "Its form leaves a lasting rearrangement of the film. Its form lies over another that a wider search found at its site. Its form is of a sort that in HSE06 is almost never as stable as charge +1, except in Ga-rich films with no In.", "r²SCAN": 0.144, "LAK": 0.138, "HSE06": 0.144}, {"note": "Its form is shallow in r²SCAN, and may ionise in a larger cell. Its form lies over another that a wider search found at its site. Its form is of a sort that in HSE06 is almost never as stable as charge +1, except in Ga-rich films with no In.", "r²SCAN": 0.216, "LAK": 0.214, "HSE06": 0.216}, {"note": "Its form leaves a lasting rearrangement of the film. Its form is of a sort that in HSE06 is almost never as stable as charge +1, except in Ga-rich films with no In.", "r²SCAN": 0.261, "LAK": 0.261, "HSE06": 0.263}, {"note": "Its form is shallow in r²SCAN, and may ionise in a larger cell. Its form leaves a lasting rearrangement of the film. Its form is of a sort that in HSE06 is almost never as stable as charge +1, except in Ga-rich films with no In.", "r²SCAN": 0.22, "LAK": 0.219, "HSE06": 0.221}, {"note": "Its form is shallow in r²SCAN, and may ionise in a larger cell. Its form is of a sort that in HSE06 is almost never as stable as charge +1, except in Ga-rich films with no In.", "r²SCAN": 0.233, "LAK": 0.232, "HSE06": 0.234}, {"note": "Its form leaves a lasting rearrangement of the film. Its form is of a sort that in HSE06 is almost never as stable as charge +1, except in Ga-rich films with no In.", "r²SCAN": 0.294, "LAK": 0.294, "HSE06": 0.296}, {"note": "Its form leaves a lasting rearrangement of the film. Its form is of a sort that in HSE06 is almost never as stable as charge +1, except in Ga-rich films with no In.", "LAK": 0.239}, {"note": "Its form leaves a lasting rearrangement of the film. Its form is of a sort that in HSE06 is almost never as stable as charge +1, except in Ga-rich films with no In.", "r²SCAN": 0.129, "LAK": 0.124, "HSE06": 0.128}, {"note": "Its form lies over another that a wider search found at its site. Its form is of a sort that in HSE06 is almost never as stable as charge +1, except in Ga-rich films with no In. Its form relaxes to another structure in HSE06.", "r²SCAN": 0.132, "LAK": 0.126, "HSE06": 0.132}, {"note": "Its form is shallow in r²SCAN, and may ionise in a larger cell. Its form leaves a lasting rearrangement of the film. Its form is of a sort that in HSE06 is almost never as stable as charge +1, except in Ga-rich films with no In.", "r²SCAN": 0.227, "LAK": 0.226, "HSE06": 0.228}, {"note": "Its form is shallow in r²SCAN, and may ionise in a larger cell. Its form is of a sort that in HSE06 is almost never as stable as charge +1, except in Ga-rich films with no In.", "r²SCAN": 0.252, "LAK": 0.252, "HSE06": 0.254}, {"note": "Its form leaves a lasting rearrangement of the film. Its form is of a sort that in HSE06 is almost never as stable as charge +1, except in Ga-rich films with no In.", "r²SCAN": 0.169, "LAK": 0.165, "HSE06": 0.17}, {"note": "Its form is of a sort that in HSE06 is almost never as stable as charge +1, except in Ga-rich films with no In.", "r²SCAN": 0.194, "LAK": 0.191, "HSE06": 0.195}, {"note": "Its form lies over another that a wider search found at its site. Its form is of a sort that in HSE06 is almost never as stable as charge +1, except in Ga-rich films with no In.", "r²SCAN": 0.291, "LAK": 0.29, "HSE06": 0.293}, {"note": "Its form is of a sort that in HSE06 is almost never as stable as charge +1, except in Ga-rich films with no In.", "r²SCAN": 0.201, "LAK": 0.199, "HSE06": 0.201}, {"note": "Its form is of a sort that in HSE06 is almost never as stable as charge +1, except in Ga-rich films with no In.", "r²SCAN": 0.291, "LAK": 0.292, "HSE06": 0.293}]}, {"quantity": "the size of ¹¹⁵In's C_Q at a metal with a share of the trapped electrons at charge −1 (with two electrons trapped on metals), in MHz", "methods_and_checks": ["Plane-wave PAW DFT in VASP 6.6.1, with the potentials In_d, Ga_d_GW, Zn, O and H, at 450 eV, in a periodic amorphous cell of about 72 metal atoms, made self-consistent at the one k-point (¼, ¼, ¼). Each run begins with a rough one in PBEsol, which in a charged cell gives a BRMIX warning, as it starts from neutral atoms. Every run is a single point at a structure that r²SCAN relaxed in our DFT code, in a cell that a learned potential had quenched. A defect's structure is a minimum from a search about one site. It needn't be the lowest there, nor its charge the stable one. The cell has one defect for about 100 O, and a uniform background cancels any charge. Its O are matched to the perfect film's by the least movement, which also names any vacant site, and a distance from the defect is from the nearest of that site and its H. r²SCAN and LAK are meta-GGAs, and HSE06 is a screened hybrid. A quadrupole coupling, as NMR sees it, is C_Q = eQV_zz/h, where V_zz is the largest principal value in size of the electric field gradient at the nucleus, with the atoms at rest and no spin. η is that tensor's asymmetry, from 0 to 1, and near 1 the sign of C_Q means little. Q is 2.85783 for ²H, −25.58 for ¹⁷O, 772 for ¹¹⁵In, 107 for ⁷¹Ga and 122 for ⁶⁷Zn, in mb (Pyykkö, Mol. The cores are frozen, so their polarisation is left out. The atoms described are any H, any hydroxyl's O, the nearest metal to any H on metal and, where electrons are trapped, the nearby metal or pair of metals whose spheres gain most s electrons in r²SCAN. Beside an H, those must also match the metals that hold the electrons in our DFT code. If that leaves no O or no metal, the most changed one is added, which is that within 4 Å whose 1s level the defect moves most, up or down. In, Ga and Zn count as bonded to O within 2.65, 2.35 and 2.5 Å, and to H within 2.45, 2.2 and 2.25, and H to O within 1.3. Against PySCF's r²SCAN with all electrons in 11 small molecules, the gradients at In, Ga and Zn were on average 10 to 12% too small with the usual potentials, and 2 to 4% with semicore ones, which free the next s and p shells. With either they were about 4% too small at O, and 3% too large at H. In four cells of amorphous InGaZnO₄, semicore potentials raised In's by 10%, Ga's by 9% and Zn's by 4%. No value here is corrected for that. In five defects' cells with the usual potentials, a cutoff of 600 eV or four k-points moved an element's in r²SCAN by under 1% on average. No larger cell was tried, and no second code has repeated a film. Against seven measured couplings of Zn, Ga and O in crystalline oxides and hydroxides, r²SCAN's median miss was 20%, which misses our bar of 15%, LAK's 20% and HSE06's 18%. r²SCAN's were 20 to 26% too small at three Ga, 43% at the one Zn, and up to 17% too large at three O. With semicore potentials, which we tried afterwards, its median miss was 18%. We found none at In or H, or in a film."], "members": [{"member": "cell 1, site 162, In 17 (4 O)", "note": "Its form is shallow in r²SCAN, and may ionise in a larger cell. Its form lies over another that a wider search found at its site. Its form is of a sort that in HSE06 is almost never as stable as charge +1, except in Ga-rich films with no In.", "r²SCAN": 319.0, "LAK": 332.0}, {"member": "cell 1, site 82, In 12 (4 O)", "note": "Its form leaves a lasting rearrangement of the film. Its form is of a sort that in HSE06 is almost never as stable as charge +1, except in Ga-rich films with no In.", "r²SCAN": 231.0, "LAK": 237.0, "HSE06": 246.0}, {"member": "cell 1, site 86, In 2 (4 O)", "note": "Its form is shallow in r²SCAN, and may ionise in a larger cell. Its form is of a sort that in HSE06 is almost never as stable as charge +1, except in Ga-rich films with no In.", "r²SCAN": 213.0, "LAK": 219.0, "HSE06": 230.0}, {"note": "Its form is shallow in r²SCAN, and may ionise in a larger cell. Its form is of a sort that in HSE06 is almost never as stable as charge +1, except in Ga-rich films with no In."}, {"member": "cell 2, site 132, In 4 (3 O)", "note": "Its form lies over another that a wider search found at its site. Its form is of a sort that in HSE06 is almost never as stable as charge +1, except in Ga-rich films with no In.", "r²SCAN": 341.0, "LAK": 352.0, "HSE06": 363.0}, {"member": "cell 2, site 132, from a search of the whole cell, In 23 (4 O)", "note": "Its form is of a sort that in HSE06 is almost never as stable as charge +1, except in Ga-rich films with no In. Its form relaxes to another structure in HSE06.", "LAK": 307.0, "HSE06": 323.0}, {"member": "cell 2, site 132, from a search of the whole cell, In 4 (3 O)", "note": "Its form is of a sort that in HSE06 is almost never as stable as charge +1, except in Ga-rich films with no In. Its form relaxes to another structure in HSE06.", "r²SCAN": 207.0, "LAK": 222.0, "HSE06": 223.0}, {"note": "Its form leaves a lasting rearrangement of the film. Its form is of a sort that in HSE06 is almost never as stable as charge +1, except in Ga-rich films with no In."}, {"member": "cell 2, site 93, In 15 (5 O)", "note": "Its form is shallow in r²SCAN, and may ionise in a larger cell. Its form is of a sort that in HSE06 is almost never as stable as charge +1, except in Ga-rich films with no In."}, {"member": "cell 3, site 101, In 13 (3 O)", "note": "Its form is shallow in r²SCAN, and may ionise in a larger cell. Its form leaves a lasting rearrangement of the film. Its form is of a sort that in HSE06 is almost never as stable as charge +1, except in Ga-rich films with no In.", "r²SCAN": 278.0, "LAK": 281.0, "HSE06": 294.0}, {"member": "cell 3, site 127, In 11 (4 O)", "note": "Its form is shallow in r²SCAN, and may ionise in a larger cell. Its form is of a sort that in HSE06 is almost never as stable as charge +1, except in Ga-rich films with no In.", "r²SCAN": 328.0, "LAK": 336.0, "HSE06": 358.0}, {"member": "cell 3, site 137, In 11 (4 O)", "note": "Its form is shallow in r²SCAN, and may ionise in a larger cell. Its form is of a sort that in HSE06 is almost never as stable as charge +1, except in Ga-rich films with no In.", "r²SCAN": 217.0, "LAK": 210.0, "HSE06": 222.0}, {"member": "cell 3, site 169, In 23 (5 O)", "note": "Its form is shallow in r²SCAN, and may ionise in a larger cell. Its form lies over another that a wider search found at its site. Its form is of a sort that in HSE06 is almost never as stable as charge +1, except in Ga-rich films with no In.", "r²SCAN": 252.0, "LAK": 260.0, "HSE06": 269.0}, {"member": "cell 3, site 169, In 3 (4 O)", "note": "Its form is shallow in r²SCAN, and may ionise in a larger cell. Its form lies over another that a wider search found at its site. Its form is of a sort that in HSE06 is almost never as stable as charge +1, except in Ga-rich films with no In.", "r²SCAN": 275.0, "LAK": 288.0, "HSE06": 299.0}, {"member": "cell 4, site 146, In 17 (4 O)", "note": "Its form is shallow in r²SCAN, and may ionise in a larger cell. Its form is of a sort that in HSE06 is almost never as stable as charge +1, except in Ga-rich films with no In.", "r²SCAN": 261.0, "LAK": 268.0, "HSE06": 278.0}, {"note": "Its form leaves a lasting rearrangement of the film. Its form is of a sort that in HSE06 is almost never as stable as charge +1, except in Ga-rich films with no In.", "r²SCAN": 268.0, "LAK": 271.0, "HSE06": 286.0}, {"member": "cell 4, site 97, In 1 (3 O)", "note": "Its form leaves a lasting rearrangement of the film. Its form is of a sort that in HSE06 is almost never as stable as charge +1, except in Ga-rich films with no In.", "r²SCAN": 172.0, "LAK": 188.0, "HSE06": 183.0}, {"member": "cell 4, site 97, In 17 (4 O)", "note": "Its form leaves a lasting rearrangement of the film. Its form is of a sort that in HSE06 is almost never as stable as charge +1, except in Ga-rich films with no In.", "r²SCAN": 276.0, "HSE06": 291.0}, {"member": "cell 5, site 104, In 5 (3 O)", "note": "Its form is of a sort that in HSE06 is almost never as stable as charge +1, except in Ga-rich films with no In.", "r²SCAN": 330.0, "LAK": 344.0, "HSE06": 355.0}, {"member": "cell 5, site 133, In 21 (4 O)", "note": "Its form is shallow in r²SCAN, and may ionise in a larger cell. Its form lies over another that a wider search found at its site. Its form is of a sort that in HSE06 is almost never as stable as charge +1, except in Ga-rich films with no In.", "r²SCAN": 264.0, "LAK": 280.0, "HSE06": 287.0}, {"member": "cell 5, site 98, In 11 (4 O)", "note": "Its form is shallow in r²SCAN, and may ionise in a larger cell. Its form leaves a lasting rearrangement of the film. Its form is of a sort that in HSE06 is almost never as stable as charge +1, except in Ga-rich films with no In.", "r²SCAN": 392.0, "LAK": 406.0, "HSE06": 420.0}, {"member": "cell 6, site 103, In 8 (4 O)", "note": "Its form is shallow in r²SCAN, and may ionise in a larger cell. Its form is of a sort that in HSE06 is almost never as stable as charge +1, except in Ga-rich films with no In.", "r²SCAN": 143.0, "LAK": 139.0, "HSE06": 147.0}, {"note": "Its form leaves a lasting rearrangement of the film. Its form is of a sort that in HSE06 is almost never as stable as charge +1, except in Ga-rich films with no In.", "r²SCAN": 152.0, "HSE06": 167.0}, {"member": "cell 6, site 147, In 22 (5 O)", "note": "Its form leaves a lasting rearrangement of the film. Its form is of a sort that in HSE06 is almost never as stable as charge +1, except in Ga-rich films with no In.", "LAK": 362.0, "HSE06": 375.0}, {"member": "cell 6, site 72, In 22 (5 O)", "note": "Its form leaves a lasting rearrangement of the film. Its form is of a sort that in HSE06 is almost never as stable as charge +1, except in Ga-rich films with no In.", "r²SCAN": 223.0, "LAK": 234.0, "HSE06": 240.0}, {"note": "Its form is shallow in r²SCAN, and may ionise in a larger cell. Its form leaves a lasting rearrangement of the film. Its form is of a sort that in HSE06 is almost never as stable as charge +1, except in Ga-rich films with no In.", "r²SCAN": 187.0, "LAK": 197.0, "HSE06": 200.0}, {"member": "cell 7, site 93, In 17 (4 O)", "note": "Its form is shallow in r²SCAN, and may ionise in a larger cell. Its form is of a sort that in HSE06 is almost never as stable as charge +1, except in Ga-rich films with no In.", "r²SCAN": 396.0, "LAK": 408.0, "HSE06": 425.0}, {"member": "cell 7, site 98, In 2 (4 O)", "note": "Its form leaves a lasting rearrangement of the film. Its form is of a sort that in HSE06 is almost never as stable as charge +1, except in Ga-rich films with no In.", "r²SCAN": 503.0, "LAK": 512.0, "HSE06": 532.0}, {"note": "Its form is of a sort that in HSE06 is almost never as stable as charge +1, except in Ga-rich films with no In.", "LAK": 364.0}, {"member": "cell 8, site 119, In 22 (3 O)", "note": "Its form lies over another that a wider search found at its site. Its form is of a sort that in HSE06 is almost never as stable as charge +1, except in Ga-rich films with no In.", "r²SCAN": 309.0, "LAK": 329.0, "HSE06": 329.0}, {"member": "cell 8, site 137, In 22 (4 O)", "note": "Its form is of a sort that in HSE06 is almost never as stable as charge +1, except in Ga-rich films with no In.", "r²SCAN": 333.0, "LAK": 349.0, "HSE06": 349.0}, {"member": "cell 8, site 164, In 3 (4 O)", "note": "Its form is of a sort that in HSE06 is almost never as stable as charge +1, except in Ga-rich films with no In.", "r²SCAN": 123.0, "LAK": 133.0, "HSE06": 136.0}, {"member": "cell 8, site 164, In 7 (4 O)", "note": "Its form is of a sort that in HSE06 is almost never as stable as charge +1, except in Ga-rich films with no In.", "r²SCAN": 392.0, "LAK": 405.0, "HSE06": 418.0}]}, {"quantity": "the size of ¹¹⁵In's C_Q at the nearest metal to an H on metal at charge −1, in MHz", "methods_and_checks": ["Plane-wave PAW DFT in VASP 6.6.1, with the potentials In_d, Ga_d_GW, Zn, O and H, at 450 eV, in a periodic amorphous cell of about 72 metal atoms, made self-consistent at the one k-point (¼, ¼, ¼). Each run begins with a rough one in PBEsol, which in a charged cell gives a BRMIX warning, as it starts from neutral atoms. Every run is a single point at a structure that r²SCAN relaxed in our DFT code, in a cell that a learned potential had quenched. A defect's structure is a minimum from a search about one site. It needn't be the lowest there, nor its charge the stable one. The cell has one defect for about 100 O, and a uniform background cancels any charge. Its O are matched to the perfect film's by the least movement, which also names any vacant site, and a distance from the defect is from the nearest of that site and its H. r²SCAN and LAK are meta-GGAs, and HSE06 is a screened hybrid. A quadrupole coupling, as NMR sees it, is C_Q = eQV_zz/h, where V_zz is the largest principal value in size of the electric field gradient at the nucleus, with the atoms at rest and no spin. η is that tensor's asymmetry, from 0 to 1, and near 1 the sign of C_Q means little. Q is 2.85783 for ²H, −25.58 for ¹⁷O, 772 for ¹¹⁵In, 107 for ⁷¹Ga and 122 for ⁶⁷Zn, in mb (Pyykkö, Mol. The cores are frozen, so their polarisation is left out. The atoms described are any H, any hydroxyl's O, the nearest metal to any H on metal and, where electrons are trapped, the nearby metal or pair of metals whose spheres gain most s electrons in r²SCAN. Beside an H, those must also match the metals that hold the electrons in our DFT code. If that leaves no O or no metal, the most changed one is added, which is that within 4 Å whose 1s level the defect moves most, up or down. In, Ga and Zn count as bonded to O within 2.65, 2.35 and 2.5 Å, and to H within 2.45, 2.2 and 2.25, and H to O within 1.3. Against PySCF's r²SCAN with all electrons in 11 small molecules, the gradients at In, Ga and Zn were on average 10 to 12% too small with the usual potentials, and 2 to 4% with semicore ones, which free the next s and p shells. With either they were about 4% too small at O, and 3% too large at H. In four cells of amorphous InGaZnO₄, semicore potentials raised In's by 10%, Ga's by 9% and Zn's by 4%. No value here is corrected for that. In five defects' cells with the usual potentials, a cutoff of 600 eV or four k-points moved an element's in r²SCAN by under 1% on average. No larger cell was tried, and no second code has repeated a film. Against seven measured couplings of Zn, Ga and O in crystalline oxides and hydroxides, r²SCAN's median miss was 20%, which misses our bar of 15%, LAK's 20% and HSE06's 18%. r²SCAN's were 20 to 26% too small at three Ga, 43% at the one Zn, and up to 17% too large at three O. With semicore potentials, which we tried afterwards, its median miss was 18%. We found none at In or H, or in a film."], "members": [{"member": "cell 1, site 162, In 17 (5 O and 1 H)", "note": "Its form is of a sort that usually isn't the lowest at this charge.", "r²SCAN": 295.0, "LAK": 293.0, "HSE06": 309.0}, {"note": "Its form is of a sort that usually isn't the lowest at this charge."}, {"note": "Its form leaves a lasting rearrangement of the film. Its form is of a sort that usually isn't the lowest at this charge.", "r²SCAN": 304.0, "LAK": 303.0, "HSE06": 319.0}, {"note": "Its form is of a sort that usually isn't the lowest at this charge.", "r²SCAN": 207.0, "LAK": 207.0, "HSE06": 217.0}, {"member": "cell 5, site 104, In 14 (5 O and 1 H)", "note": "Its form leaves a lasting rearrangement of the film. Its form is of a sort that usually isn't the lowest at this charge.", "r²SCAN": 127.0, "LAK": 127.0, "HSE06": 132.0}, {"note": "Its form leaves a lasting rearrangement of the film. Its form is of a sort that usually isn't the lowest at this charge.", "r²SCAN": 391.0, "LAK": 379.0, "HSE06": 408.0}, {"member": "cell 6, site 72, In 20 (5 O and 1 H)", "note": "Its form is of a sort that usually isn't the lowest at this charge.", "r²SCAN": 409.0, "LAK": 403.0, "HSE06": 429.0}, {"member": "cell 7, site 124, In 19 (4 O and 1 H)", "note": "Its form leaves a lasting rearrangement of the film. Its form is of a sort that usually isn't the lowest at this charge.", "r²SCAN": 250.0, "HSE06": 259.0}, {"note": "Its form leaves a lasting rearrangement of the film. Its form is of a sort that usually isn't the lowest at this charge. Its form relaxes to another structure in HSE06.", "r²SCAN": 193.0, "LAK": 188.0, "HSE06": 199.0}, {"note": "Its form lies over another that a wider search found at its site. Its form is of a sort that usually isn't the lowest at this charge.", "r²SCAN": 262.0, "LAK": 259.0, "HSE06": 275.0}, {"member": "cell 8, site 119, In 20 (5 O and 1 H)", "note": "Its form is of a sort that usually isn't the lowest at this charge. Its form relaxes to another structure in HSE06.", "r²SCAN": 233.0, "LAK": 234.0, "HSE06": 245.0}]}, {"quantity": "the size of ¹¹⁵In's C_Q at the most changed metal within 4 Å at charge +1, in MHz", "methods_and_checks": ["Plane-wave PAW DFT in VASP 6.6.1, with the potentials In_d, Ga_d_GW, Zn, O and H, at 450 eV, in a periodic amorphous cell of about 72 metal atoms, made self-consistent at the one k-point (¼, ¼, ¼). Each run begins with a rough one in PBEsol, which in a charged cell gives a BRMIX warning, as it starts from neutral atoms. Every run is a single point at a structure that r²SCAN relaxed in our DFT code, in a cell that a learned potential had quenched. A defect's structure is a minimum from a search about one site. It needn't be the lowest there, nor its charge the stable one. The cell has one defect for about 100 O, and a uniform background cancels any charge. Its O are matched to the perfect film's by the least movement, which also names any vacant site, and a distance from the defect is from the nearest of that site and its H. r²SCAN and LAK are meta-GGAs, and HSE06 is a screened hybrid. A quadrupole coupling, as NMR sees it, is C_Q = eQV_zz/h, where V_zz is the largest principal value in size of the electric field gradient at the nucleus, with the atoms at rest and no spin. η is that tensor's asymmetry, from 0 to 1, and near 1 the sign of C_Q means little. Q is 2.85783 for ²H, −25.58 for ¹⁷O, 772 for ¹¹⁵In, 107 for ⁷¹Ga and 122 for ⁶⁷Zn, in mb (Pyykkö, Mol. The cores are frozen, so their polarisation is left out. The atoms described are any H, any hydroxyl's O, the nearest metal to any H on metal and, where electrons are trapped, the nearby metal or pair of metals whose spheres gain most s electrons in r²SCAN. Beside an H, those must also match the metals that hold the electrons in our DFT code. If that leaves no O or no metal, the most changed one is added, which is that within 4 Å whose 1s level the defect moves most, up or down. In, Ga and Zn count as bonded to O within 2.65, 2.35 and 2.5 Å, and to H within 2.45, 2.2 and 2.25, and H to O within 1.3. Against PySCF's r²SCAN with all electrons in 11 small molecules, the gradients at In, Ga and Zn were on average 10 to 12% too small with the usual potentials, and 2 to 4% with semicore ones, which free the next s and p shells. With either they were about 4% too small at O, and 3% too large at H. In four cells of amorphous InGaZnO₄, semicore potentials raised In's by 10%, Ga's by 9% and Zn's by 4%. No value here is corrected for that. In five defects' cells with the usual potentials, a cutoff of 600 eV or four k-points moved an element's in r²SCAN by under 1% on average. No larger cell was tried, and no second code has repeated a film. Against seven measured couplings of Zn, Ga and O in crystalline oxides and hydroxides, r²SCAN's median miss was 20%, which misses our bar of 15%, LAK's 20% and HSE06's 18%. r²SCAN's were 20 to 26% too small at three Ga, 43% at the one Zn, and up to 17% too large at three O. With semicore potentials, which we tried afterwards, its median miss was 18%. We found none at In or H, or in a film."], "members": [{"member": "cell 1, site 162, In 22 (5 O)", "r²SCAN": 267.0, "LAK": 262.0, "HSE06": 281.0}, {"member": "cell 1, site 82, In 1 (6 O)", "r²SCAN": 191.0, "LAK": 190.0, "HSE06": 201.0}, {"member": "cell 2, site 132, In 3 (6 O)", "note": "Its form leaves a lasting rearrangement of the film.", "r²SCAN": 108.0, "LAK": 107.0, "HSE06": 114.0}, {"member": "cell 3, site 101, In 15 (6 O)", "r²SCAN": 179.0, "LAK": 176.0, "HSE06": 189.0}, {"member": "cell 3, site 169, In 19 (6 O)", "r²SCAN": 83.0, "LAK": 83.0, "HSE06": 89.0}, {"note": "Its form leaves a lasting rearrangement of the film."}, {"member": "cell 5, site 104, In 1 (6 O)", "r²SCAN": 176.0, "LAK": 176.0, "HSE06": 185.0}, {"note": "Its form leaves a lasting rearrangement of the film. Its form relaxes to another structure in HSE06."}, {"member": "cell 7, site 93, In 10 (5 O)", "note": "Its form lies over another that a wider search found at its site.", "r²SCAN": 321.0, "LAK": 319.0, "HSE06": 339.0}, {"member": "cell 7, site 93, from a later search, In 2 (6 O)", "r²SCAN": 121.0, "LAK": 121.0, "HSE06": 127.0}, {"member": "cell 8, site 137, In 1 (5 O)", "r²SCAN": 498.0, "LAK": 492.0, "HSE06": 524.0}, {"member": "cell 8, site 164, In 7 (4 O)", "r²SCAN": 221.0, "LAK": 219.0, "HSE06": 234.0}]}, {"quantity": "the size of ¹⁷O's C_Q at a hydroxyl's O at charge −1 (with two electrons trapped on metals), in MHz", "methods_and_checks": ["Plane-wave PAW DFT in VASP 6.6.1, with the potentials In_d, Ga_d_GW, Zn, O and H, at 450 eV, in a periodic amorphous cell of about 72 metal atoms, made self-consistent at the one k-point (¼, ¼, ¼). Each run begins with a rough one in PBEsol, which in a charged cell gives a BRMIX warning, as it starts from neutral atoms. Every run is a single point at a structure that r²SCAN relaxed in our DFT code, in a cell that a learned potential had quenched. A defect's structure is a minimum from a search about one site. It needn't be the lowest there, nor its charge the stable one. The cell has one defect for about 100 O, and a uniform background cancels any charge. Its O are matched to the perfect film's by the least movement, which also names any vacant site, and a distance from the defect is from the nearest of that site and its H. r²SCAN and LAK are meta-GGAs, and HSE06 is a screened hybrid. A quadrupole coupling, as NMR sees it, is C_Q = eQV_zz/h, where V_zz is the largest principal value in size of the electric field gradient at the nucleus, with the atoms at rest and no spin. η is that tensor's asymmetry, from 0 to 1, and near 1 the sign of C_Q means little. Q is 2.85783 for ²H, −25.58 for ¹⁷O, 772 for ¹¹⁵In, 107 for ⁷¹Ga and 122 for ⁶⁷Zn, in mb (Pyykkö, Mol. The cores are frozen, so their polarisation is left out. The atoms described are any H, any hydroxyl's O, the nearest metal to any H on metal and, where electrons are trapped, the nearby metal or pair of metals whose spheres gain most s electrons in r²SCAN. Beside an H, those must also match the metals that hold the electrons in our DFT code. If that leaves no O or no metal, the most changed one is added, which is that within 4 Å whose 1s level the defect moves most, up or down. In, Ga and Zn count as bonded to O within 2.65, 2.35 and 2.5 Å, and to H within 2.45, 2.2 and 2.25, and H to O within 1.3. Against PySCF's r²SCAN with all electrons in 11 small molecules, the gradients at In, Ga and Zn were on average 10 to 12% too small with the usual potentials, and 2 to 4% with semicore ones, which free the next s and p shells. With either they were about 4% too small at O, and 3% too large at H. In four cells of amorphous InGaZnO₄, semicore potentials raised In's by 10%, Ga's by 9% and Zn's by 4%. No value here is corrected for that. In five defects' cells with the usual potentials, a cutoff of 600 eV or four k-points moved an element's in r²SCAN by under 1% on average. No larger cell was tried, and no second code has repeated a film. Against seven measured couplings of Zn, Ga and O in crystalline oxides and hydroxides, r²SCAN's median miss was 20%, which misses our bar of 15%, LAK's 20% and HSE06's 18%. r²SCAN's were 20 to 26% too small at three Ga, 43% at the one Zn, and up to 17% too large at three O. With semicore potentials, which we tried afterwards, its median miss was 18%. We found none at In or H, or in a film."], "members": [{"member": "cell 1, site 162, O 110 (InGa)", "note": "Its form is shallow in r²SCAN, and may ionise in a larger cell. Its form lies over another that a wider search found at its site. Its form is of a sort that in HSE06 is almost never as stable as charge +1, except in Ga-rich films with no In.", "r²SCAN": 5.98, "LAK": 5.84, "HSE06": 6.1}, {"member": "cell 1, site 167, O 120 (Ga2Zn)", "note": "Its form is of a sort that in HSE06 is almost never as stable as charge +1, except in Ga-rich films with no In.", "r²SCAN": 4.79, "LAK": 5.05, "HSE06": 4.79}, {"member": "cell 1, site 82, O 102 (In2Zn)", "note": "Its form leaves a lasting rearrangement of the film. Its form is of a sort that in HSE06 is almost never as stable as charge +1, except in Ga-rich films with no In.", "r²SCAN": 4.89, "HSE06": 4.9}, {"member": "cell 1, site 86, O 99 (Ga2)", "note": "Its form is shallow in r²SCAN, and may ionise in a larger cell. Its form is of a sort that in HSE06 is almost never as stable as charge +1, except in Ga-rich films with no In.", "r²SCAN": 5.46, "HSE06": 5.58}, {"note": "Its form is shallow in r²SCAN, and may ionise in a larger cell. Its form is of a sort that in HSE06 is almost never as stable as charge +1, except in Ga-rich films with no In.", "r²SCAN": 5.0}, {"member": "cell 2, site 132, O 101 (InGa)", "note": "Its form lies over another that a wider search found at its site. Its form is of a sort that in HSE06 is almost never as stable as charge +1, except in Ga-rich films with no In.", "r²SCAN": 6.88, "LAK": 6.69, "HSE06": 7.03}, {"member": "cell 2, site 132, from a search of the whole cell, O 101 (InGa)", "note": "Its form is of a sort that in HSE06 is almost never as stable as charge +1, except in Ga-rich films with no In. Its form relaxes to another structure in HSE06.", "r²SCAN": 6.5, "LAK": 6.22, "HSE06": 6.65}, {"note": "Its form leaves a lasting rearrangement of the film. Its form is of a sort that in HSE06 is almost never as stable as charge +1, except in Ga-rich films with no In."}, {"note": "Its form is shallow in r²SCAN, and may ionise in a larger cell. Its form is of a sort that in HSE06 is almost never as stable as charge +1, except in Ga-rich films with no In."}, {"member": "cell 3, site 101, O 143 (InZn)", "note": "Its form is shallow in r²SCAN, and may ionise in a larger cell. Its form leaves a lasting rearrangement of the film. Its form is of a sort that in HSE06 is almost never as stable as charge +1, except in Ga-rich films with no In.", "r²SCAN": 5.49, "LAK": 5.59, "HSE06": 5.68}, {"member": "cell 3, site 127, O 75 (Ga2)", "note": "Its form is shallow in r²SCAN, and may ionise in a larger cell. Its form is of a sort that in HSE06 is almost never as stable as charge +1, except in Ga-rich films with no In.", "r²SCAN": 8.14, "LAK": 7.83, "HSE06": 8.33}, {"member": "cell 3, site 137, O 122 (In2Ga)", "note": "Its form is shallow in r²SCAN, and may ionise in a larger cell. Its form is of a sort that in HSE06 is almost never as stable as charge +1, except in Ga-rich films with no In.", "r²SCAN": 6.18, "LAK": 6.47, "HSE06": 6.18}, {"member": "cell 3, site 169, O 152 (In2Ga)", "note": "Its form is shallow in r²SCAN, and may ionise in a larger cell. Its form lies over another that a wider search found at its site. Its form is of a sort that in HSE06 is almost never as stable as charge +1, except in Ga-rich films with no In.", "r²SCAN": 5.84, "LAK": 5.99, "HSE06": 5.96}, {"member": "cell 4, site 146, O 78 (Ga3)", "note": "Its form is shallow in r²SCAN, and may ionise in a larger cell. Its form is of a sort that in HSE06 is almost never as stable as charge +1, except in Ga-rich films with no In.", "r²SCAN": 6.69, "LAK": 6.96, "HSE06": 6.62}, {"note": "Its form leaves a lasting rearrangement of the film. Its form is of a sort that in HSE06 is almost never as stable as charge +1, except in Ga-rich films with no In."}, {"note": "Its form leaves a lasting rearrangement of the film. Its form is of a sort that in HSE06 is almost never as stable as charge +1, except in Ga-rich films with no In.", "r²SCAN": 5.44, "LAK": 5.76, "HSE06": 5.42}, {"member": "cell 4, site 97, O 124 (InGa)", "note": "Its form leaves a lasting rearrangement of the film. Its form is of a sort that in HSE06 is almost never as stable as charge +1, except in Ga-rich films with no In.", "r²SCAN": 5.99, "LAK": 6.18, "HSE06": 6.03}, {"member": "cell 5, site 104, O 138 (Zn2)", "note": "Its form is of a sort that in HSE06 is almost never as stable as charge +1, except in Ga-rich films with no In.", "r²SCAN": 5.24, "LAK": 5.65, "HSE06": 5.3}, {"member": "cell 5, site 122, O 128 (InGa)", "note": "Its form leaves a lasting rearrangement of the film. Its form lies over another that a wider search found at its site. Its form is of a sort that in HSE06 is almost never as stable as charge +1, except in Ga-rich films with no In.", "r²SCAN": 5.24, "LAK": 5.17, "HSE06": 5.38}, {"member": "cell 5, site 133, O 133 (InGa)", "note": "Its form is shallow in r²SCAN, and may ionise in a larger cell. Its form lies over another that a wider search found at its site. Its form is of a sort that in HSE06 is almost never as stable as charge +1, except in Ga-rich films with no In.", "r²SCAN": 5.31, "LAK": 5.45, "HSE06": 5.36}, {"member": "cell 5, site 133, from a search of the whole cell, O 91 (In3)", "note": "Its form leaves a lasting rearrangement of the film. Its form is of a sort that in HSE06 is almost never as stable as charge +1, except in Ga-rich films with no In.", "LAK": 5.36, "HSE06": 5.32}, {"note": "Its form is shallow in r²SCAN, and may ionise in a larger cell. Its form leaves a lasting rearrangement of the film. Its form is of a sort that in HSE06 is almost never as stable as charge +1, except in Ga-rich films with no In.", "r²SCAN": 5.05, "LAK": 5.37, "HSE06": 5.0}, {"member": "cell 6, site 103, O 142 (InZn)", "note": "Its form is shallow in r²SCAN, and may ionise in a larger cell. Its form is of a sort that in HSE06 is almost never as stable as charge +1, except in Ga-rich films with no In.", "r²SCAN": 5.12, "LAK": 5.31}, {"note": "Its form leaves a lasting rearrangement of the film. Its form is of a sort that in HSE06 is almost never as stable as charge +1, except in Ga-rich films with no In.", "r²SCAN": 6.1, "LAK": 6.45, "HSE06": 6.14}, {"member": "cell 6, site 147, O 125 (GaZn)", "note": "Its form leaves a lasting rearrangement of the film. Its form is of a sort that in HSE06 is almost never as stable as charge +1, except in Ga-rich films with no In.", "r²SCAN": 5.48, "LAK": 5.72, "HSE06": 5.51}, {"member": "cell 6, site 72, O 79 (In2Ga)", "note": "Its form leaves a lasting rearrangement of the film. Its form is of a sort that in HSE06 is almost never as stable as charge +1, except in Ga-rich films with no In.", "r²SCAN": 3.8, "LAK": 3.8, "HSE06": 3.88}, {"member": "cell 7, site 124, O 86 (InGa)", "note": "Its form lies over another that a wider search found at its site. Its form is of a sort that in HSE06 is almost never as stable as charge +1, except in Ga-rich films with no In. Its form relaxes to another structure in HSE06.", "r²SCAN": 6.59, "LAK": 6.47, "HSE06": 6.7}, {"note": "Its form is shallow in r²SCAN, and may ionise in a larger cell. Its form leaves a lasting rearrangement of the film. Its form is of a sort that in HSE06 is almost never as stable as charge +1, except in Ga-rich films with no In.", "r²SCAN": 5.59, "LAK": 5.54, "HSE06": 5.76}, {"member": "cell 7, site 93, O 170 (GaZn)", "note": "Its form is shallow in r²SCAN, and may ionise in a larger cell. Its form is of a sort that in HSE06 is almost never as stable as charge +1, except in Ga-rich films with no In.", "r²SCAN": 5.99, "LAK": 6.24, "HSE06": 6.07}, {"member": "cell 7, site 98, O 87 (InGaZn)", "note": "Its form leaves a lasting rearrangement of the film. Its form is of a sort that in HSE06 is almost never as stable as charge +1, except in Ga-rich films with no In.", "r²SCAN": 3.54, "LAK": 3.87, "HSE06": 3.54}, {"note": "Its form is of a sort that in HSE06 is almost never as stable as charge +1, except in Ga-rich films with no In.", "r²SCAN": 4.08, "LAK": 4.42, "HSE06": 4.06}, {"member": "cell 8, site 119, O 133 (InGaZn)", "note": "Its form lies over another that a wider search found at its site. Its form is of a sort that in HSE06 is almost never as stable as charge +1, except in Ga-rich films with no In.", "r²SCAN": 6.71, "LAK": 7.1, "HSE06": 6.68}, {"note": "Its form is of a sort that in HSE06 is almost never as stable as charge +1, except in Ga-rich films with no In.", "r²SCAN": 4.73, "LAK": 5.11, "HSE06": 4.77}, {"member": "cell 8, site 164, O 91 (In2Ga)", "note": "Its form is of a sort that in HSE06 is almost never as stable as charge +1, except in Ga-rich films with no In.", "r²SCAN": 6.31, "LAK": 6.69, "HSE06": 6.29}]}, {"quantity": "the size of ¹⁷O's C_Q at a hydroxyl's O at charge +1, in MHz", "methods_and_checks": ["Plane-wave PAW DFT in VASP 6.6.1, with the potentials In_d, Ga_d_GW, Zn, O and H, at 450 eV, in a periodic amorphous cell of about 72 metal atoms, made self-consistent at the one k-point (¼, ¼, ¼). Each run begins with a rough one in PBEsol, which in a charged cell gives a BRMIX warning, as it starts from neutral atoms. Every run is a single point at a structure that r²SCAN relaxed in our DFT code, in a cell that a learned potential had quenched. A defect's structure is a minimum from a search about one site. It needn't be the lowest there, nor its charge the stable one. The cell has one defect for about 100 O, and a uniform background cancels any charge. Its O are matched to the perfect film's by the least movement, which also names any vacant site, and a distance from the defect is from the nearest of that site and its H. r²SCAN and LAK are meta-GGAs, and HSE06 is a screened hybrid. A quadrupole coupling, as NMR sees it, is C_Q = eQV_zz/h, where V_zz is the largest principal value in size of the electric field gradient at the nucleus, with the atoms at rest and no spin. η is that tensor's asymmetry, from 0 to 1, and near 1 the sign of C_Q means little. Q is 2.85783 for ²H, −25.58 for ¹⁷O, 772 for ¹¹⁵In, 107 for ⁷¹Ga and 122 for ⁶⁷Zn, in mb (Pyykkö, Mol. The cores are frozen, so their polarisation is left out. The atoms described are any H, any hydroxyl's O, the nearest metal to any H on metal and, where electrons are trapped, the nearby metal or pair of metals whose spheres gain most s electrons in r²SCAN. Beside an H, those must also match the metals that hold the electrons in our DFT code. If that leaves no O or no metal, the most changed one is added, which is that within 4 Å whose 1s level the defect moves most, up or down. In, Ga and Zn count as bonded to O within 2.65, 2.35 and 2.5 Å, and to H within 2.45, 2.2 and 2.25, and H to O within 1.3. Against PySCF's r²SCAN with all electrons in 11 small molecules, the gradients at In, Ga and Zn were on average 10 to 12% too small with the usual potentials, and 2 to 4% with semicore ones, which free the next s and p shells. With either they were about 4% too small at O, and 3% too large at H. In four cells of amorphous InGaZnO₄, semicore potentials raised In's by 10%, Ga's by 9% and Zn's by 4%. No value here is corrected for that. In five defects' cells with the usual potentials, a cutoff of 600 eV or four k-points moved an element's in r²SCAN by under 1% on average. No larger cell was tried, and no second code has repeated a film. Against seven measured couplings of Zn, Ga and O in crystalline oxides and hydroxides, r²SCAN's median miss was 20%, which misses our bar of 15%, LAK's 20% and HSE06's 18%. r²SCAN's were 20 to 26% too small at three Ga, 43% at the one Zn, and up to 17% too large at three O. With semicore potentials, which we tried afterwards, its median miss was 18%. We found none at In or H, or in a film."], "members": [{"r²SCAN": 5.37, "LAK": 5.64, "HSE06": 5.39}, {"member": "cell 1, site 167, O 120 (Ga2Zn)", "r²SCAN": 5.54, "LAK": 5.8, "HSE06": 5.55}, {"member": "cell 1, site 82, O 90 (In3)", "r²SCAN": 5.91, "LAK": 6.16, "HSE06": 5.93}, {"member": "cell 1, site 86, O 148 (InGa)", "r²SCAN": 6.93, "LAK": 6.9, "HSE06": 7.04}, {"r²SCAN": 5.07, "LAK": 5.28, "HSE06": 5.11}, {"member": "cell 2, site 132, O 101 (InGa)", "note": "Its form leaves a lasting rearrangement of the film.", "r²SCAN": 6.5, "LAK": 6.37, "HSE06": 6.64}, {"note": "Its form lies over another that a wider search found at its site.", "r²SCAN": 5.91, "LAK": 6.17, "HSE06": 5.9}, {"member": "cell 2, site 93, O 93 (InGa)", "r²SCAN": 5.77, "LAK": 6.06, "HSE06": 5.76}, {"member": "cell 3, site 101, O 143 (In2Zn)", "r²SCAN": 4.35, "LAK": 4.66, "HSE06": 4.41}, {"member": "cell 3, site 127, O 79 (Ga2)", "note": "Its form lies over another that a wider search found at its site.", "r²SCAN": 5.98, "LAK": 6.24, "HSE06": 6.0}, {"member": "cell 3, site 137, O 171 (In2Ga)", "r²SCAN": 6.13, "LAK": 6.36, "HSE06": 6.16}, {"member": "cell 3, site 169, O 152 (In2Ga)", "r²SCAN": 6.21, "LAK": 6.52, "HSE06": 6.17}, {"member": "cell 4, site 146, O 78 (Ga3)", "r²SCAN": 6.04, "LAK": 6.31, "HSE06": 6.05}, {"note": "Its form leaves a lasting rearrangement of the film.", "r²SCAN": 5.88, "LAK": 5.73, "HSE06": 6.03}, {"note": "Its form leaves a lasting rearrangement of the film."}, {"note": "Its form leaves a lasting rearrangement of the film.", "r²SCAN": 5.26, "LAK": 5.51}, {"member": "cell 5, site 104, O 120 (InGaZn)", "r²SCAN": 5.02, "LAK": 5.31, "HSE06": 5.03}, {"member": "cell 5, site 122, O 88 (InGa)", "r²SCAN": 6.61, "LAK": 6.43, "HSE06": 6.78}, {"member": "cell 5, site 133, O 133 (InGaZn)", "r²SCAN": 5.34, "LAK": 5.53, "HSE06": 5.4}, {"member": "cell 5, site 98, O 124 (In2Zn)", "note": "Its form leaves a lasting rearrangement of the film.", "r²SCAN": 4.93, "LAK": 5.26, "HSE06": 4.94}, {"member": "cell 6, site 103, O 139 (InGa)", "r²SCAN": 6.19, "LAK": 6.15, "HSE06": 6.31}, {"note": "Its form leaves a lasting rearrangement of the film.", "r²SCAN": 5.95, "LAK": 6.23, "HSE06": 5.9}, {"note": "Its form leaves a lasting rearrangement of the film.", "r²SCAN": 4.73, "LAK": 4.94, "HSE06": 4.76}, {"note": "Its form lies over another that a wider search found at its site.", "r²SCAN": 5.78, "LAK": 5.99, "HSE06": 5.78}, {"note": "Its form leaves a lasting rearrangement of the film.", "r²SCAN": 5.89, "LAK": 6.1, "HSE06": 5.91}, {"member": "cell 7, site 124, O 92 (InGa)", "r²SCAN": 7.67, "LAK": 7.44, "HSE06": 7.85}, {"note": "Its form leaves a lasting rearrangement of the film. Its form relaxes to another structure in HSE06."}, {"member": "cell 7, site 93, O 93 (In3)", "note": "Its form lies over another that a wider search found at its site.", "r²SCAN": 5.28, "LAK": 5.6}, {"member": "cell 7, site 93, from a later search, O 166 (In2Zn)", "r²SCAN": 3.47, "LAK": 3.72, "HSE06": 3.49}, {"member": "cell 7, site 98, O 87 (InGa2)", "LAK": 4.61, "HSE06": 4.4}, {"r²SCAN": 6.32, "LAK": 6.19, "HSE06": 6.46}, {"member": "cell 8, site 137, O 84 (In3)", "r²SCAN": 4.82, "LAK": 5.17, "HSE06": 4.77}, {"member": "cell 8, site 164, O 115 (InGa)", "r²SCAN": 6.04, "LAK": 5.83, "HSE06": 6.21}]}, {"quantity": "the size of ¹⁷O's C_Q at the most changed O within 4 Å at charge −1, in MHz", "methods_and_checks": ["Plane-wave PAW DFT in VASP 6.6.1, with the potentials In_d, Ga_d_GW, Zn, O and H, at 450 eV, in a periodic amorphous cell of about 72 metal atoms, made self-consistent at the one k-point (¼, ¼, ¼). Each run begins with a rough one in PBEsol, which in a charged cell gives a BRMIX warning, as it starts from neutral atoms. Every run is a single point at a structure that r²SCAN relaxed in our DFT code, in a cell that a learned potential had quenched. A defect's structure is a minimum from a search about one site. It needn't be the lowest there, nor its charge the stable one. The cell has one defect for about 100 O, and a uniform background cancels any charge. Its O are matched to the perfect film's by the least movement, which also names any vacant site, and a distance from the defect is from the nearest of that site and its H. r²SCAN and LAK are meta-GGAs, and HSE06 is a screened hybrid. A quadrupole coupling, as NMR sees it, is C_Q = eQV_zz/h, where V_zz is the largest principal value in size of the electric field gradient at the nucleus, with the atoms at rest and no spin. η is that tensor's asymmetry, from 0 to 1, and near 1 the sign of C_Q means little. Q is 2.85783 for ²H, −25.58 for ¹⁷O, 772 for ¹¹⁵In, 107 for ⁷¹Ga and 122 for ⁶⁷Zn, in mb (Pyykkö, Mol. The cores are frozen, so their polarisation is left out. The atoms described are any H, any hydroxyl's O, the nearest metal to any H on metal and, where electrons are trapped, the nearby metal or pair of metals whose spheres gain most s electrons in r²SCAN. Beside an H, those must also match the metals that hold the electrons in our DFT code. If that leaves no O or no metal, the most changed one is added, which is that within 4 Å whose 1s level the defect moves most, up or down. In, Ga and Zn count as bonded to O within 2.65, 2.35 and 2.5 Å, and to H within 2.45, 2.2 and 2.25, and H to O within 1.3. Against PySCF's r²SCAN with all electrons in 11 small molecules, the gradients at In, Ga and Zn were on average 10 to 12% too small with the usual potentials, and 2 to 4% with semicore ones, which free the next s and p shells. With either they were about 4% too small at O, and 3% too large at H. In four cells of amorphous InGaZnO₄, semicore potentials raised In's by 10%, Ga's by 9% and Zn's by 4%. No value here is corrected for that. In five defects' cells with the usual potentials, a cutoff of 600 eV or four k-points moved an element's in r²SCAN by under 1% on average. No larger cell was tried, and no second code has repeated a film. Against seven measured couplings of Zn, Ga and O in crystalline oxides and hydroxides, r²SCAN's median miss was 20%, which misses our bar of 15%, LAK's 20% and HSE06's 18%. r²SCAN's were 20 to 26% too small at three Ga, 43% at the one Zn, and up to 17% too large at three O. With semicore potentials, which we tried afterwards, its median miss was 18%. We found none at In or H, or in a film."], "members": [{"member": "cell 1, site 162, O 166 (InGa2)", "note": "Its form is of a sort that usually isn't the lowest at this charge.", "r²SCAN": 6.54, "LAK": 6.21, "HSE06": 6.72}, {"member": "cell 1, site 167, O 111 (In3Ga)", "note": "Its form leaves a lasting rearrangement of the film. Its form is of a sort that usually isn't the lowest at this charge.", "r²SCAN": 2.54, "LAK": 2.41, "HSE06": 2.67}, {"member": "cell 1, site 82, O 102 (In3Zn)", "note": "Its form leaves a lasting rearrangement of the film. Its form is of a sort that usually isn't the lowest at this charge.", "r²SCAN": 3.84, "LAK": 3.61, "HSE06": 3.97}, {"member": "cell 1, site 86, O 83 (GaZn2)", "note": "Its form is of a sort that usually isn't the lowest at this charge.", "HSE06": 5.17}, {"note": "Its form is of a sort that usually isn't the lowest at this charge.", "r²SCAN": 3.89, "LAK": 3.75, "HSE06": 3.98}, {"member": "cell 2, site 132, O 98 (InGa2)", "note": "Its form is of a sort that usually isn't the lowest at this charge.", "r²SCAN": 3.97, "LAK": 3.79, "HSE06": 4.04}, {"note": "Its form is of a sort that usually isn't the lowest at this charge."}, {"note": "Its form leaves a lasting rearrangement of the film. Its form is of a sort that usually isn't the lowest at this charge.", "r²SCAN": 3.91, "LAK": 3.67, "HSE06": 4.07}, {"member": "cell 3, site 101, O 80 (Ga3)", "note": "Its form is of a sort that usually isn't the lowest at this charge.", "LAK": 4.58}, {"member": "cell 3, site 127, O 127 (InGa2Zn)", "note": "Its form is of a sort that usually isn't the lowest at this charge.", "r²SCAN": 4.57, "LAK": 4.42, "HSE06": 4.73}, {"member": "cell 3, site 137, O 132 (InGa2)", "note": "Its form leaves a lasting rearrangement of the film. Its form is of a sort that usually isn't the lowest at this charge.", "r²SCAN": 4.11, "LAK": 3.81, "HSE06": 4.25}, {"member": "cell 3, site 169, O 81 (InGa2)", "note": "Its form is of a sort that usually isn't the lowest at this charge.", "r²SCAN": 7.25, "LAK": 6.99, "HSE06": 7.47}, {"member": "cell 4, site 146, O 142 (InGa2)", "note": "Its form leaves a lasting rearrangement of the film. Its form is of a sort that usually isn't the lowest at this charge.", "r²SCAN": 4.6, "HSE06": 4.76}, {"note": "Its form leaves a lasting rearrangement of the film. Its form is of a sort that usually isn't the lowest at this charge.", "r²SCAN": 4.24, "LAK": 4.04, "HSE06": 4.41}, {"note": "Its form is of a sort that usually isn't the lowest at this charge.", "r²SCAN": 5.11, "LAK": 4.82, "HSE06": 5.36}, {"member": "cell 4, site 97, O 169 (InGa2)", "note": "Its form is of a sort that usually isn't the lowest at this charge.", "r²SCAN": 5.54, "LAK": 5.24, "HSE06": 5.66}, {"member": "cell 5, site 104, O 79 (InGa2)", "note": "Its form leaves a lasting rearrangement of the film. Its form is of a sort that usually isn't the lowest at this charge.", "r²SCAN": 4.02, "LAK": 3.61, "HSE06": 4.24}, {"member": "cell 5, site 122, O 84 (Ga3)", "note": "Its form is of a sort that usually isn't the lowest at this charge.", "r²SCAN": 4.57, "LAK": 4.21, "HSE06": 4.81}, {"member": "cell 5, site 133, O 170 (In2Ga)", "note": "Its form leaves a lasting rearrangement of the film. Its form is of a sort that usually isn't the lowest at this charge.", "r²SCAN": 4.77, "LAK": 4.45, "HSE06": 5.0}, {"member": "cell 5, site 98, O 131 (InGaZn)", "note": "Its form leaves a lasting rearrangement of the film. Its form is of a sort that usually isn't the lowest at this charge.", "r²SCAN": 4.57, "LAK": 4.33, "HSE06": 4.73}, {"member": "cell 6, site 103, O 85 (In2Ga)", "note": "Its form is of a sort that usually isn't the lowest at this charge.", "r²SCAN": 4.4, "LAK": 4.09, "HSE06": 4.58}, {"note": "Its form leaves a lasting rearrangement of the film. Its form is of a sort that usually isn't the lowest at this charge.", "r²SCAN": 6.32, "LAK": 5.95, "HSE06": 6.54}, {"member": "cell 6, site 147, O 135 (InGaZn)", "note": "Its form leaves a lasting rearrangement of the film. Its form is of a sort that usually isn't the lowest at this charge.", "r²SCAN": 6.02, "HSE06": 6.23}, {"member": "cell 6, site 72, O 141 (In3Ga)", "note": "Its form is of a sort that usually isn't the lowest at this charge.", "r²SCAN": 3.44, "LAK": 3.31, "HSE06": 3.55}, {"member": "cell 7, site 124, O 172 (In2Ga)", "note": "Its form leaves a lasting rearrangement of the film. Its form is of a sort that usually isn't the lowest at this charge.", "r²SCAN": 4.84, "LAK": 4.48, "HSE06": 5.07}, {"note": "Its form leaves a lasting rearrangement of the film. Its form is of a sort that usually isn't the lowest at this charge. Its form relaxes to another structure in HSE06.", "LAK": 4.96, "HSE06": 5.41}, {"member": "cell 7, site 93, O 170 (InGa2)", "note": "Its form is of a sort that usually isn't the lowest at this charge.", "r²SCAN": 6.08, "LAK": 5.7, "HSE06": 6.28}, {"member": "cell 7, site 98, O 98 (InGa2)", "note": "Its form leaves a lasting rearrangement of the film. Its form is of a sort that usually isn't the lowest at this charge.", "r²SCAN": 3.43, "LAK": 3.17, "HSE06": 3.69}, {"note": "Its form lies over another that a wider search found at its site. Its form is of a sort that usually isn't the lowest at this charge.", "r²SCAN": 2.75, "LAK": 2.54, "HSE06": 2.93}, {"member": "cell 8, site 119, O 72 (In3Zn)", "note": "Its form is of a sort that usually isn't the lowest at this charge. Its form relaxes to another structure in HSE06.", "r²SCAN": 1.42, "LAK": 1.35, "HSE06": 1.54}, {"note": "Its form is of a sort that usually isn't the lowest at this charge.", "r²SCAN": 2.18, "LAK": 2.11, "HSE06": 2.2}, {"member": "cell 8, site 164, O 164 (In3Ga)", "note": "Its form leaves a lasting rearrangement of the film. Its form is of a sort that usually isn't the lowest at this charge.", "r²SCAN": 2.93, "LAK": 2.67, "HSE06": 3.13}]}, {"quantity": "the size of ⁷¹Ga's C_Q at the nearest metal to an H on metal at charge −1, in MHz", "methods_and_checks": ["Plane-wave PAW DFT in VASP 6.6.1, with the potentials In_d, Ga_d_GW, Zn, O and H, at 450 eV, in a periodic amorphous cell of about 72 metal atoms, made self-consistent at the one k-point (¼, ¼, ¼). Each run begins with a rough one in PBEsol, which in a charged cell gives a BRMIX warning, as it starts from neutral atoms. Every run is a single point at a structure that r²SCAN relaxed in our DFT code, in a cell that a learned potential had quenched. A defect's structure is a minimum from a search about one site. It needn't be the lowest there, nor its charge the stable one. The cell has one defect for about 100 O, and a uniform background cancels any charge. Its O are matched to the perfect film's by the least movement, which also names any vacant site, and a distance from the defect is from the nearest of that site and its H. r²SCAN and LAK are meta-GGAs, and HSE06 is a screened hybrid. A quadrupole coupling, as NMR sees it, is C_Q = eQV_zz/h, where V_zz is the largest principal value in size of the electric field gradient at the nucleus, with the atoms at rest and no spin. η is that tensor's asymmetry, from 0 to 1, and near 1 the sign of C_Q means little. Q is 2.85783 for ²H, −25.58 for ¹⁷O, 772 for ¹¹⁵In, 107 for ⁷¹Ga and 122 for ⁶⁷Zn, in mb (Pyykkö, Mol. The cores are frozen, so their polarisation is left out. The atoms described are any H, any hydroxyl's O, the nearest metal to any H on metal and, where electrons are trapped, the nearby metal or pair of metals whose spheres gain most s electrons in r²SCAN. Beside an H, those must also match the metals that hold the electrons in our DFT code. If that leaves no O or no metal, the most changed one is added, which is that within 4 Å whose 1s level the defect moves most, up or down. In, Ga and Zn count as bonded to O within 2.65, 2.35 and 2.5 Å, and to H within 2.45, 2.2 and 2.25, and H to O within 1.3. Against PySCF's r²SCAN with all electrons in 11 small molecules, the gradients at In, Ga and Zn were on average 10 to 12% too small with the usual potentials, and 2 to 4% with semicore ones, which free the next s and p shells. With either they were about 4% too small at O, and 3% too large at H. In four cells of amorphous InGaZnO₄, semicore potentials raised In's by 10%, Ga's by 9% and Zn's by 4%. No value here is corrected for that. In five defects' cells with the usual potentials, a cutoff of 600 eV or four k-points moved an element's in r²SCAN by under 1% on average. No larger cell was tried, and no second code has repeated a film. Against seven measured couplings of Zn, Ga and O in crystalline oxides and hydroxides, r²SCAN's median miss was 20%, which misses our bar of 15%, LAK's 20% and HSE06's 18%. r²SCAN's were 20 to 26% too small at three Ga, 43% at the one Zn, and up to 17% too large at three O. With semicore potentials, which we tried afterwards, its median miss was 18%. We found none at In or H, or in a film."], "members": [{"member": "cell 1, site 167, Ga 50 (3 O and 1 H)", "note": "Its form leaves a lasting rearrangement of the film. Its form is of a sort that usually isn't the lowest at this charge.", "LAK": 25.8, "HSE06": 26.9}, {"member": "cell 1, site 82, Ga 30 (3 O and 1 H)", "note": "Its form leaves a lasting rearrangement of the film. Its form is of a sort that usually isn't the lowest at this charge.", "r²SCAN": 12.3, "LAK": 12.3, "HSE06": 12.6}, {"member": "cell 2, site 132, Ga 59 (5 O and 1 H)", "note": "Its form is of a sort that usually isn't the lowest at this charge.", "r²SCAN": 10.0, "LAK": 10.2, "HSE06": 10.2}, {"member": "cell 2, site 93, Ga 47 (4 O and 1 H)", "note": "Its form leaves a lasting rearrangement of the film. Its form is of a sort that usually isn't the lowest at this charge.", "LAK": 18.9, "HSE06": 19.0}, {"member": "cell 3, site 101, Ga 32 (4 O and 1 H)", "note": "Its form is of a sort that usually isn't the lowest at this charge.", "r²SCAN": 10.5, "LAK": 10.6, "HSE06": 10.7}, {"member": "cell 3, site 169, Ga 42 (5 O and 1 H)", "note": "Its form is of a sort that usually isn't the lowest at this charge.", "r²SCAN": 34.1, "LAK": 34.7, "HSE06": 35.2}, {"member": "cell 4, site 146, Ga 59 (3 O and 1 H)", "note": "Its form leaves a lasting rearrangement of the film. Its form is of a sort that usually isn't the lowest at this charge.", "r²SCAN": 35.5, "LAK": 35.5, "HSE06": 36.4}, {"member": "cell 4, site 97, Ga 37 (4 O and 1 H)", "note": "Its form is of a sort that usually isn't the lowest at this charge.", "r²SCAN": 21.6, "LAK": 21.7, "HSE06": 22.6}, {"member": "cell 5, site 122, Ga 57 (3 O and 1 H)", "note": "Its form is of a sort that usually isn't the lowest at this charge.", "r²SCAN": 17.8, "LAK": 17.8, "HSE06": 18.3}, {"member": "cell 5, site 133, Ga 47 (3 O and 1 H)", "note": "Its form leaves a lasting rearrangement of the film. Its form is of a sort that usually isn't the lowest at this charge.", "r²SCAN": 24.0, "LAK": 23.9, "HSE06": 24.5}, {"member": "cell 6, site 103, Ga 30 (4 O and 1 H)", "note": "Its form is of a sort that usually isn't the lowest at this charge.", "r²SCAN": 10.7, "LAK": 10.9, "HSE06": 11.3}, {"member": "cell 6, site 147, Ga 44 (3 O and 1 H)", "note": "Its form leaves a lasting rearrangement of the film. Its form is of a sort that usually isn't the lowest at this charge.", "r²SCAN": 13.4, "LAK": 13.5, "HSE06": 14.3}, {"member": "cell 7, site 98, Ga 28 (3 O and 1 H)", "note": "Its form leaves a lasting rearrangement of the film. Its form is of a sort that usually isn't the lowest at this charge.", "r²SCAN": 21.4, "LAK": 21.2, "HSE06": 22.5}, {"member": "cell 8, site 137, Ga 26 (4 O and 1 H)", "note": "Its form is of a sort that usually isn't the lowest at this charge.", "r²SCAN": 21.4, "LAK": 21.7, "HSE06": 21.8}, {"member": "cell 8, site 164, Ga 40 (4 O and 1 H)", "note": "Its form leaves a lasting rearrangement of the film. Its form is of a sort that usually isn't the lowest at this charge.", "r²SCAN": 17.3}]}, {"quantity": "the size of ⁷¹Ga's C_Q at the most changed metal within 4 Å at charge +1, in MHz", "methods_and_checks": ["Plane-wave PAW DFT in VASP 6.6.1, with the potentials In_d, Ga_d_GW, Zn, O and H, at 450 eV, in a periodic amorphous cell of about 72 metal atoms, made self-consistent at the one k-point (¼, ¼, ¼). Each run begins with a rough one in PBEsol, which in a charged cell gives a BRMIX warning, as it starts from neutral atoms. Every run is a single point at a structure that r²SCAN relaxed in our DFT code, in a cell that a learned potential had quenched. A defect's structure is a minimum from a search about one site. It needn't be the lowest there, nor its charge the stable one. The cell has one defect for about 100 O, and a uniform background cancels any charge. Its O are matched to the perfect film's by the least movement, which also names any vacant site, and a distance from the defect is from the nearest of that site and its H. r²SCAN and LAK are meta-GGAs, and HSE06 is a screened hybrid. A quadrupole coupling, as NMR sees it, is C_Q = eQV_zz/h, where V_zz is the largest principal value in size of the electric field gradient at the nucleus, with the atoms at rest and no spin. η is that tensor's asymmetry, from 0 to 1, and near 1 the sign of C_Q means little. Q is 2.85783 for ²H, −25.58 for ¹⁷O, 772 for ¹¹⁵In, 107 for ⁷¹Ga and 122 for ⁶⁷Zn, in mb (Pyykkö, Mol. The cores are frozen, so their polarisation is left out. The atoms described are any H, any hydroxyl's O, the nearest metal to any H on metal and, where electrons are trapped, the nearby metal or pair of metals whose spheres gain most s electrons in r²SCAN. Beside an H, those must also match the metals that hold the electrons in our DFT code. If that leaves no O or no metal, the most changed one is added, which is that within 4 Å whose 1s level the defect moves most, up or down. In, Ga and Zn count as bonded to O within 2.65, 2.35 and 2.5 Å, and to H within 2.45, 2.2 and 2.25, and H to O within 1.3. Against PySCF's r²SCAN with all electrons in 11 small molecules, the gradients at In, Ga and Zn were on average 10 to 12% too small with the usual potentials, and 2 to 4% with semicore ones, which free the next s and p shells. With either they were about 4% too small at O, and 3% too large at H. In four cells of amorphous InGaZnO₄, semicore potentials raised In's by 10%, Ga's by 9% and Zn's by 4%. No value here is corrected for that. In five defects' cells with the usual potentials, a cutoff of 600 eV or four k-points moved an element's in r²SCAN by under 1% on average. No larger cell was tried, and no second code has repeated a film. Against seven measured couplings of Zn, Ga and O in crystalline oxides and hydroxides, r²SCAN's median miss was 20%, which misses our bar of 15%, LAK's 20% and HSE06's 18%. r²SCAN's were 20 to 26% too small at three Ga, 43% at the one Zn, and up to 17% too large at three O. With semicore potentials, which we tried afterwards, its median miss was 18%. We found none at In or H, or in a film."], "members": [{"member": "cell 1, site 167, Ga 50 (4 O)", "r²SCAN": 13.8, "LAK": 13.8}, {"member": "cell 1, site 86, Ga 58 (5 O)", "r²SCAN": 8.1, "LAK": 8.3, "HSE06": 8.5}, {"r²SCAN": 25.5, "LAK": 25.7, "HSE06": 26.3}, {"note": "Its form lies over another that a wider search found at its site.", "r²SCAN": 25.3, "LAK": 25.4, "HSE06": 26.2}, {"member": "cell 2, site 93, Ga 49 (4 O)", "r²SCAN": 18.1, "LAK": 18.4, "HSE06": 19.0}, {"member": "cell 3, site 127, Ga 48 (4 O)", "note": "Its form lies over another that a wider search found at its site.", "HSE06": 20.0}, {"member": "cell 3, site 137, Ga 48 (4 O)", "r²SCAN": 18.9, "LAK": 19.0, "HSE06": 19.7}, {"member": "cell 4, site 146, Ga 55 (6 O)", "r²SCAN": 19.4, "LAK": 19.6, "HSE06": 19.8}, {"note": "Its form leaves a lasting rearrangement of the film.", "r²SCAN": 19.6, "LAK": 19.6, "HSE06": 20.4}, {"member": "cell 4, site 97, Ga 38 (4 O)", "note": "Its form leaves a lasting rearrangement of the film.", "r²SCAN": 12.8, "LAK": 12.8, "HSE06": 13.1}, {"member": "cell 5, site 122, Ga 26 (5 O)", "LAK": 4.9, "HSE06": 5.0}, {"member": "cell 6, site 103, Ga 55 (4 O)", "r²SCAN": 23.5, "LAK": 23.5, "HSE06": 24.5}, {"note": "Its form leaves a lasting rearrangement of the film.", "r²SCAN": 22.6, "LAK": 22.7, "HSE06": 23.6}, {"member": "cell 6, site 147, Ga 56 (5 O)", "note": "Its form leaves a lasting rearrangement of the film.", "r²SCAN": 15.5, "LAK": 15.6, "HSE06": 16.1}, {"member": "cell 6, site 72, Ga 46 (4 O)", "note": "Its form lies over another that a wider search found at its site.", "r²SCAN": 16.3, "LAK": 16.6, "HSE06": 16.9}, {"member": "cell 6, site 72, from a later search, Ga 46 (4 O)", "note": "Its form leaves a lasting rearrangement of the film.", "r²SCAN": 11.5, "LAK": 11.7, "HSE06": 11.9}, {"member": "cell 7, site 124, Ga 53 (4 O)", "r²SCAN": 12.2, "LAK": 12.4, "HSE06": 12.8}, {"member": "cell 7, site 98, Ga 50 (4 O)", "r²SCAN": 19.9, "LAK": 20.0, "HSE06": 20.8}, {"member": "cell 8, site 119, Ga 50 (4 O)", "r²SCAN": 14.6, "LAK": 14.6}]}, {"quantity": "the size of ⁶⁷Zn's C_Q at the nearest metal to an H on metal at charge −1, in MHz", "methods_and_checks": ["Plane-wave PAW DFT in VASP 6.6.1, with the potentials In_d, Ga_d_GW, Zn, O and H, at 450 eV, in a periodic amorphous cell of about 72 metal atoms, made self-consistent at the one k-point (¼, ¼, ¼). Each run begins with a rough one in PBEsol, which in a charged cell gives a BRMIX warning, as it starts from neutral atoms. Every run is a single point at a structure that r²SCAN relaxed in our DFT code, in a cell that a learned potential had quenched. A defect's structure is a minimum from a search about one site. It needn't be the lowest there, nor its charge the stable one. The cell has one defect for about 100 O, and a uniform background cancels any charge. Its O are matched to the perfect film's by the least movement, which also names any vacant site, and a distance from the defect is from the nearest of that site and its H. r²SCAN and LAK are meta-GGAs, and HSE06 is a screened hybrid. A quadrupole coupling, as NMR sees it, is C_Q = eQV_zz/h, where V_zz is the largest principal value in size of the electric field gradient at the nucleus, with the atoms at rest and no spin. η is that tensor's asymmetry, from 0 to 1, and near 1 the sign of C_Q means little. Q is 2.85783 for ²H, −25.58 for ¹⁷O, 772 for ¹¹⁵In, 107 for ⁷¹Ga and 122 for ⁶⁷Zn, in mb (Pyykkö, Mol. The cores are frozen, so their polarisation is left out. The atoms described are any H, any hydroxyl's O, the nearest metal to any H on metal and, where electrons are trapped, the nearby metal or pair of metals whose spheres gain most s electrons in r²SCAN. Beside an H, those must also match the metals that hold the electrons in our DFT code. If that leaves no O or no metal, the most changed one is added, which is that within 4 Å whose 1s level the defect moves most, up or down. In, Ga and Zn count as bonded to O within 2.65, 2.35 and 2.5 Å, and to H within 2.45, 2.2 and 2.25, and H to O within 1.3. Against PySCF's r²SCAN with all electrons in 11 small molecules, the gradients at In, Ga and Zn were on average 10 to 12% too small with the usual potentials, and 2 to 4% with semicore ones, which free the next s and p shells. With either they were about 4% too small at O, and 3% too large at H. In four cells of amorphous InGaZnO₄, semicore potentials raised In's by 10%, Ga's by 9% and Zn's by 4%. No value here is corrected for that. In five defects' cells with the usual potentials, a cutoff of 600 eV or four k-points moved an element's in r²SCAN by under 1% on average. No larger cell was tried, and no second code has repeated a film. Against seven measured couplings of Zn, Ga and O in crystalline oxides and hydroxides, r²SCAN's median miss was 20%, which misses our bar of 15%, LAK's 20% and HSE06's 18%. r²SCAN's were 20 to 26% too small at three Ga, 43% at the one Zn, and up to 17% too large at three O. With semicore potentials, which we tried afterwards, its median miss was 18%. We found none at In or H, or in a film."], "members": [{"member": "cell 1, site 86, Zn 68 (3 O and 1 H)", "note": "Its form is of a sort that usually isn't the lowest at this charge.", "r²SCAN": 41.4, "LAK": 41.7, "HSE06": 43.4}, {"note": "Its form is of a sort that usually isn't the lowest at this charge.", "r²SCAN": 7.8, "LAK": 8.0, "HSE06": 8.0}, {"member": "cell 3, site 127, Zn 67 (4 O and 1 H)", "note": "Its form is of a sort that usually isn't the lowest at this charge.", "r²SCAN": 14.7}, {"member": "cell 3, site 137, Zn 65 (3 O and 1 H)", "note": "Its form leaves a lasting rearrangement of the film. Its form is of a sort that usually isn't the lowest at this charge.", "r²SCAN": 29.2, "LAK": 29.8, "HSE06": 30.2}, {"member": "cell 5, site 98, Zn 70 (4 O and 1 H)", "note": "Its form leaves a lasting rearrangement of the film. Its form is of a sort that usually isn't the lowest at this charge.", "r²SCAN": 12.8, "LAK": 13.1, "HSE06": 13.0}, {"member": "cell 7, site 93, Zn 69 (4 O and 1 H)", "note": "Its form is of a sort that usually isn't the lowest at this charge.", "r²SCAN": 26.5}]}, {"quantity": "the size of ⁶⁷Zn's C_Q at a metal with a share of the trapped electrons at charge −1 (with two electrons trapped on metals), in MHz", "methods_and_checks": ["Plane-wave PAW DFT in VASP 6.6.1, with the potentials In_d, Ga_d_GW, Zn, O and H, at 450 eV, in a periodic amorphous cell of about 72 metal atoms, made self-consistent at the one k-point (¼, ¼, ¼). Each run begins with a rough one in PBEsol, which in a charged cell gives a BRMIX warning, as it starts from neutral atoms. Every run is a single point at a structure that r²SCAN relaxed in our DFT code, in a cell that a learned potential had quenched. A defect's structure is a minimum from a search about one site. It needn't be the lowest there, nor its charge the stable one. The cell has one defect for about 100 O, and a uniform background cancels any charge. Its O are matched to the perfect film's by the least movement, which also names any vacant site, and a distance from the defect is from the nearest of that site and its H. r²SCAN and LAK are meta-GGAs, and HSE06 is a screened hybrid. A quadrupole coupling, as NMR sees it, is C_Q = eQV_zz/h, where V_zz is the largest principal value in size of the electric field gradient at the nucleus, with the atoms at rest and no spin. η is that tensor's asymmetry, from 0 to 1, and near 1 the sign of C_Q means little. Q is 2.85783 for ²H, −25.58 for ¹⁷O, 772 for ¹¹⁵In, 107 for ⁷¹Ga and 122 for ⁶⁷Zn, in mb (Pyykkö, Mol. The cores are frozen, so their polarisation is left out. The atoms described are any H, any hydroxyl's O, the nearest metal to any H on metal and, where electrons are trapped, the nearby metal or pair of metals whose spheres gain most s electrons in r²SCAN. Beside an H, those must also match the metals that hold the electrons in our DFT code. If that leaves no O or no metal, the most changed one is added, which is that within 4 Å whose 1s level the defect moves most, up or down. In, Ga and Zn count as bonded to O within 2.65, 2.35 and 2.5 Å, and to H within 2.45, 2.2 and 2.25, and H to O within 1.3. Against PySCF's r²SCAN with all electrons in 11 small molecules, the gradients at In, Ga and Zn were on average 10 to 12% too small with the usual potentials, and 2 to 4% with semicore ones, which free the next s and p shells. With either they were about 4% too small at O, and 3% too large at H. In four cells of amorphous InGaZnO₄, semicore potentials raised In's by 10%, Ga's by 9% and Zn's by 4%. No value here is corrected for that. In five defects' cells with the usual potentials, a cutoff of 600 eV or four k-points moved an element's in r²SCAN by under 1% on average. No larger cell was tried, and no second code has repeated a film. Against seven measured couplings of Zn, Ga and O in crystalline oxides and hydroxides, r²SCAN's median miss was 20%, which misses our bar of 15%, LAK's 20% and HSE06's 18%. r²SCAN's were 20 to 26% too small at three Ga, 43% at the one Zn, and up to 17% too large at three O. With semicore potentials, which we tried afterwards, its median miss was 18%. We found none at In or H, or in a film."], "members": [{"member": "cell 2, site 93, Zn 64 (3 O)", "note": "Its form is shallow in r²SCAN, and may ionise in a larger cell. Its form is of a sort that in HSE06 is almost never as stable as charge +1, except in Ga-rich films with no In."}, {"note": "Its form leaves a lasting rearrangement of the film. Its form is of a sort that in HSE06 is almost never as stable as charge +1, except in Ga-rich films with no In.", "r²SCAN": 16.5, "LAK": 16.3, "HSE06": 16.9}, {"member": "cell 5, site 133, Zn 68 (3 O)", "note": "Its form is shallow in r²SCAN, and may ionise in a larger cell. Its form lies over another that a wider search found at its site. Its form is of a sort that in HSE06 is almost never as stable as charge +1, except in Ga-rich films with no In.", "r²SCAN": 24.0, "LAK": 23.7, "HSE06": 23.5}, {"member": "cell 5, site 133, from a search of the whole cell, Zn 66 (3 O)", "note": "Its form leaves a lasting rearrangement of the film. Its form is of a sort that in HSE06 is almost never as stable as charge +1, except in Ga-rich films with no In.", "r²SCAN": 8.7, "LAK": 9.2, "HSE06": 9.8}]}, {"quantity": "the size of ⁶⁷Zn's C_Q at the most changed metal within 4 Å at charge +1, in MHz", "methods_and_checks": ["Plane-wave PAW DFT in VASP 6.6.1, with the potentials In_d, Ga_d_GW, Zn, O and H, at 450 eV, in a periodic amorphous cell of about 72 metal atoms, made self-consistent at the one k-point (¼, ¼, ¼). Each run begins with a rough one in PBEsol, which in a charged cell gives a BRMIX warning, as it starts from neutral atoms. Every run is a single point at a structure that r²SCAN relaxed in our DFT code, in a cell that a learned potential had quenched. A defect's structure is a minimum from a search about one site. It needn't be the lowest there, nor its charge the stable one. The cell has one defect for about 100 O, and a uniform background cancels any charge. Its O are matched to the perfect film's by the least movement, which also names any vacant site, and a distance from the defect is from the nearest of that site and its H. r²SCAN and LAK are meta-GGAs, and HSE06 is a screened hybrid. A quadrupole coupling, as NMR sees it, is C_Q = eQV_zz/h, where V_zz is the largest principal value in size of the electric field gradient at the nucleus, with the atoms at rest and no spin. η is that tensor's asymmetry, from 0 to 1, and near 1 the sign of C_Q means little. Q is 2.85783 for ²H, −25.58 for ¹⁷O, 772 for ¹¹⁵In, 107 for ⁷¹Ga and 122 for ⁶⁷Zn, in mb (Pyykkö, Mol. The cores are frozen, so their polarisation is left out. The atoms described are any H, any hydroxyl's O, the nearest metal to any H on metal and, where electrons are trapped, the nearby metal or pair of metals whose spheres gain most s electrons in r²SCAN. Beside an H, those must also match the metals that hold the electrons in our DFT code. If that leaves no O or no metal, the most changed one is added, which is that within 4 Å whose 1s level the defect moves most, up or down. In, Ga and Zn count as bonded to O within 2.65, 2.35 and 2.5 Å, and to H within 2.45, 2.2 and 2.25, and H to O within 1.3. Against PySCF's r²SCAN with all electrons in 11 small molecules, the gradients at In, Ga and Zn were on average 10 to 12% too small with the usual potentials, and 2 to 4% with semicore ones, which free the next s and p shells. With either they were about 4% too small at O, and 3% too large at H. In four cells of amorphous InGaZnO₄, semicore potentials raised In's by 10%, Ga's by 9% and Zn's by 4%. No value here is corrected for that. In five defects' cells with the usual potentials, a cutoff of 600 eV or four k-points moved an element's in r²SCAN by under 1% on average. No larger cell was tried, and no second code has repeated a film. Against seven measured couplings of Zn, Ga and O in crystalline oxides and hydroxides, r²SCAN's median miss was 20%, which misses our bar of 15%, LAK's 20% and HSE06's 18%. r²SCAN's were 20 to 26% too small at three Ga, 43% at the one Zn, and up to 17% too large at three O. With semicore potentials, which we tried afterwards, its median miss was 18%. We found none at In or H, or in a film."], "members": [{"member": "cell 5, site 133, Zn 68 (5 O)", "r²SCAN": 24.8, "LAK": 25.3, "HSE06": 25.9}, {"member": "cell 5, site 98, Zn 64 (4 O)", "note": "Its form leaves a lasting rearrangement of the film.", "r²SCAN": 17.3, "HSE06": 17.7}]}]}